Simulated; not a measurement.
{"material": "Hg in hcp Co at 500 K", "family": "solutes at the grain boundaries of liners, plugs and other chip metals", "design": {"metal": "hcp Co", "solute": "Hg", "kelvin": 500}, "subject": "A solute's segregation to high-angle grain boundaries of a metal", "method": "The DFT code: r²SCAN with PAW at 420 eV and Gaussian smearing of 0.2 eV, extrapolated to none, with spin where the host is Co, and a starting spin on solutes that may keep one. One solute lies in a crystal of 96 to 128 atoms, or at one of three high-angle boundaries in a periodic bicrystal of 80 to 112. The learned potential PET-OMat (or PET-MAD, for Ti, and for O and F in Co, Mo and W) picks up to four sites at each, and DFT relaxes them. The boundaries' widths, the harmonic vibrations and the thermal expansion come from such a potential. White and Coghlan's isotherm combines the sites. Each energy is corrected, from DFT's stress, for the strain that the cell would release if the grain could swell or the boundary widen. The boundary's stiffness is the potential's.", "check_against_measurements": {"summary": "No usable free energy of one solute was found measured in any of these metals, so the checks are on others. On fourteen pairs in Cu, Ni, Al, Pt and Nb, the change between two solutes was 0.28 eV off, against 0.46 for predicting no change, and on ten in Fe it was 0.55 against 0.35, mostly since P and S were 1.1 and 0.7 eV too strong, with nearly every large change in the right direction. The measured values were about 0.6 of ours, so the error grows with the strength. Four pairs in hcp metals were checked, which is too few for a verdict. Ca and Y in Mg (−0.37 and −0.25 eV) were near the −0.32 and −0.27 that we derived from single boundaries' profiles (Mouhib 2024, whose own value from the peak is about −0.16, and Robson 2016). Co and Cr in Zr were too strong by 1.2 and 0.5 eV, against tracer diffusion's −0.07 and 0 (Corvalán Moya 2007), and the cause is unchecked. In an as-grown Ru film, which needn't be at equilibrium, one impurity that segregates in our calculation wasn't enriched at the boundaries (Wang and co-workers). Nothing checks the deepest site or the added volume, and the clean boundaries' energies, which the reports print, failed a check against hot metals, by threefold in W and Mo.", "properties": {"free energy of segregation to the boundaries": {"bar": "unchecked", "least_change_taken_as_resolved": "0.7 eV"}}, "failed": {"a clean boundary's energy": "an error in a change of 0.60 in the logarithm, against a bar of 0.30 and 0.50 for predicting no change"}}, "limits": "Three ordered boundaries stand for a polycrystal's. The sites fill independently, so solutes neither attract nor repel one another, beyond their own images 5 to 10 Å away. Whether the solute would dissolve or precipitate isn't tested. A site is set aside if the boundary rebuilds around it and stays so without the solute. In the small cell one grain can slide about 1 Å towards a solute. Such sites are kept, and their number is rough. A solute with no preference comes out near −0.05 eV, since the sites that are counted can make several monolayers. The boundaries in Ti, hcp Co and Au include twins or other boundaries of low energy, since some that are more general rebuild in the potential. r²SCAN in the DFT code gives hcp Co a fault of −75 mJ/m², against a measured 27 (Korner 1983), and magnetises Pd, which is held nonmagnetic here. The causes are unchecked. A solute with spin starts from one state in each cell, and no lower one is sought. In test cells of non-magnetic metals, of which only Cu's had a grain boundary, other starts lowered none by more than 0.13 eV, except Co in Au (0.7 eV). At the twist boundaries of Ti and hcp Co, the k-mesh lacks some of the cell's symmetry along its long axis, which the DFT code may warn of. The effect wasn't measured.", "values": [{"property": "volume that one dissolved atom adds", "value": 9.939, "unit": "Å³"}, {"property": "free energy of segregation to the boundaries", "value": -0.478, "unit": "eV"}, {"property": "segregation energy at the deepest site that was calculated", "value": -0.6, "unit": "eV"}], "free_energy_of_segregation_eV_by_kelvin": {"400": -0.481, "500": -0.478, "600": -0.475, "700": -0.471, "800": -0.468, "900": -0.465}, "report": "Co is hcp here, with a = 2.471 Å, c = 4.017 Å and a bulk modulus of 233 GPa, and is ferromagnetic, with 1.88 µB an atom.\nIn the grain, Hg (in place of one Co, 12 neighbours at 2.56–2.57 Å and the next at 3.50) changes the volume by +9.94 Å³, or +94% of one Co atom's. The learned potential PET-OMat relaxed that cell, and r²SCAN relaxed it further.\nThe energy to move one Hg from the grain to each site, without vibrations, so that a negative one attracts it. The learned potential PET-OMat picked and first relaxed these sites, and r²SCAN in the DFT code relaxed them further wherever its forces asked for that. A site's number names a place in that clean boundary, and is the same for every solute in this metal. Its count can take in other sites that are nearly alike.\n  (11-22) twin, clean 0.46 J/m² at 0 K:\n    -0.50 eV, counted as 9.9 sites/nm² (in place of one Co, 0.0 Å from site 3, with like sites only 2.48 Å apart, 12 neighbours at 2.59–2.64 Å and the next at 3.40)\n    -0.47 eV, counted as 19.8 sites/nm² (in place of one Co, 0.2 Å from site 1, with like sites only 2.31 Å apart, 12 neighbours at 2.50–2.97 Å and the next at 3.34)\n    -0.11 eV, counted as 19.8 sites/nm² (in place of one Co, 0.1 Å from site 2, with like sites only 2.46 Å apart, 12 neighbours at 2.53–2.61 Å and the next at 3.43)\n    Sites set aside, since the metal stayed rebuilt in the potential once the solute was gone: 2.\n  (10-13) twin, clean 0.31 J/m² at 0 K:\n    -0.60 eV, counted as 5.3 sites/nm² (in place of one Co, 0.0 Å from site 4, with like sites only 2.47 Å apart, 12 neighbours at 2.56–2.65 Å and the next at 3.49)\n    -0.20 eV, counted as 10.7 sites/nm² (in place of one Co, 0.1 Å from site 7, with like sites only 2.45 Å apart, 12 neighbours at 2.52–2.64 Å and the next at 3.42)\n    -0.08 eV, counted as 10.7 sites/nm² (in place of one Co, 0.1 Å from site 1, with like sites only 2.33 Å apart, 11 neighbours at 2.49–2.61 Å and the next at 3.32)\n  Σ7(0001) twist, clean 0.39 J/m² at 0 K:\n    -0.12 eV, counted as 16.2 sites/nm² (in place of one Co, 0.4 Å from site 1, with like sites only 2.26 Å apart, 10 neighbours at 2.44–2.62 Å and the next at 3.16)\n    +0.12 eV, counted as 16.2 sites/nm² (in place of one Co, 0.0 Å from site 4, with like sites only 2.50 Å apart, 12 neighbours at 2.53–2.61 Å and the next at 3.38)\n    +0.18 eV, counted as 5.4 sites/nm² (in place of one Co, 0.1 Å from site 3, 12 neighbours at 2.51–2.60 Å and the next at 3.51)\n    Sites set aside, since the metal stayed rebuilt in the potential once the solute was gone: 1.\nTo the three boundaries together, at 500 K and a quarter of a monolayer, the free energy of segregation is -0.48 eV. It would be -0.47 without the vibrations and thermal expansion, which are the learned potential's, on the structures that it relaxed.\nThe isotherm gives every solute a lone atom's energy, even on neighbouring sites. If only every second one could fill where like sites are marked as close, and no site but those listed, the free energy would be -0.42 eV.", "cells": [{"cell": "clean grain", "dft_version": "0.2.0", "k_mesh": [7, 7, 5], "energy_eV": -492626.2541884353, "stress_GPa": [[-0.0817, 0.0, -0.0], [0.0, -0.0817, -0.0], [-0.0, -0.0, -0.3744]], "total_site_moment_bohr_magnetons": 180.86, "start_made_by": "the ideal lattice", "start_angstrom": {"symbols": ["Co", "Co", "Co", "Co", "Co", "Co", "Co", "Co", "Co", "Co", "Co", "Co", "Co", "Co", "Co", "Co", "Co", "Co", "Co", "Co", "Co", "Co", "Co", "Co", "Co", "Co", "Co", "Co", "Co", "Co", "Co", "Co", "Co", "Co", "Co", "Co", "Co", "Co", "Co", "Co", "Co", "Co", "Co", "Co", "Co", "Co", "Co", "Co", "Co", "Co", "Co", "Co", "Co", "Co", "Co", "Co", "Co", "Co", "Co", "Co", "Co", "Co", "Co", "Co", "Co", "Co", "Co", "Co", "Co", "Co", "Co", "Co", "Co", "Co", "Co", "Co", "Co", "Co", "Co", "Co", "Co", "Co", "Co", "Co", "Co", "Co", "Co", "Co", "Co", "Co", "Co", "Co", "Co", "Co", "Co", "Co"], "cell": [[9.8848, 0.0, 0.0], [-4.9424, 8.560488, 0.0], [0.0, 0.0, 12.0507]], "positions": [[0.0, 0.0, 0.0], [0.0, 1.426748, 2.00845], [0.0, 0.0, 4.0169], [0.0, 1.426748, 6.02535], [0.0, 0.0, 8.0338], [0.0, 1.426748, 10.04225], [-1.2356, 2.140122, 0.0], [-1.2356, 3.56687, 2.00845], [-1.2356, 2.140122, 4.0169], [-1.2356, 3.56687, 6.02535], [-1.2356, 2.140122, 8.0338], [-1.2356, 3.56687, 10.04225], [-2.4712, 4.280244, 0.0], [-2.4712, 5.706992, 2.00845], [-2.4712, 4.280244, 4.0169], [-2.4712, 5.706992, 6.02535], [-2.4712, 4.280244, 8.0338], [-2.4712, 5.706992, 10.04225], [-3.7068, 6.420366, 0.0], [-3.7068, 7.847114, 2.00845], [-3.7068, 6.420366, 4.0169], [-3.7068, 7.847114, 6.02535], [-3.7068, 6.420366, 8.0338], [-3.7068, 7.847114, 10.04225], [2.4712, 0.0, 0.0], [2.4712, 1.426748, 2.00845], [2.4712, 0.0, 4.0169], [2.4712, 1.426748, 6.02535], [2.4712, 0.0, 8.0338], [2.4712, 1.426748, 10.04225], [1.2356, 2.140122, 0.0], [1.2356, 3.56687, 2.00845], [1.2356, 2.140122, 4.0169], [1.2356, 3.56687, 6.02535], [1.2356, 2.140122, 8.0338], [1.2356, 3.56687, 10.04225], [0.0, 4.280244, 0.0], [0.0, 5.706992, 2.00845], [0.0, 4.280244, 4.0169], [0.0, 5.706992, 6.02535], [0.0, 4.280244, 8.0338], [0.0, 5.706992, 10.04225], [-1.2356, 6.420366, 0.0], [-1.2356, 7.847114, 2.00845], [-1.2356, 6.420366, 4.0169], [-1.2356, 7.847114, 6.02535], [-1.2356, 6.420366, 8.0338], [-1.2356, 7.847114, 10.04225], [4.9424, 0.0, 0.0], [4.9424, 1.426748, 2.00845], [4.9424, 0.0, 4.0169], [4.9424, 1.426748, 6.02535], [4.9424, 0.0, 8.0338], [4.9424, 1.426748, 10.04225], [3.7068, 2.140122, 0.0], [3.7068, 3.56687, 2.00845], [3.7068, 2.140122, 4.0169], [3.7068, 3.56687, 6.02535], [3.7068, 2.140122, 8.0338], [3.7068, 3.56687, 10.04225], [2.4712, 4.280244, 0.0], [2.4712, 5.706992, 2.00845], [2.4712, 4.280244, 4.0169], [2.4712, 5.706992, 6.02535], [2.4712, 4.280244, 8.0338], [2.4712, 5.706992, 10.04225], [1.2356, 6.420366, 0.0], [1.2356, 7.847114, 2.00845], [1.2356, 6.420366, 4.0169], [1.2356, 7.847114, 6.02535], [1.2356, 6.420366, 8.0338], [1.2356, 7.847114, 10.04225], [7.4136, 0.0, 0.0], [7.4136, 1.426748, 2.00845], [7.4136, 0.0, 4.0169], [7.4136, 1.426748, 6.02535], [7.4136, 0.0, 8.0338], [7.4136, 1.426748, 10.04225], [6.178, 2.140122, 0.0], [6.178, 3.56687, 2.00845], [6.178, 2.140122, 4.0169], [6.178, 3.56687, 6.02535], [6.178, 2.140122, 8.0338], [6.178, 3.56687, 10.04225], [4.9424, 4.280244, 0.0], [4.9424, 5.706992, 2.00845], [4.9424, 4.280244, 4.0169], [4.9424, 5.706992, 6.02535], [4.9424, 4.280244, 8.0338], [4.9424, 5.706992, 10.04225], [3.7068, 6.420366, 0.0], [3.7068, 7.847114, 2.00845], [3.7068, 6.420366, 4.0169], [3.7068, 7.847114, 6.02535], [3.7068, 6.420366, 8.0338], [3.7068, 7.847114, 10.04225]]}, "relaxed_by_dft_angstrom": {"symbols": ["Co", "Co", "Co", "Co", "Co", "Co", "Co", "Co", "Co", "Co", "Co", "Co", "Co", "Co", "Co", "Co", "Co", "Co", "Co", "Co", "Co", "Co", "Co", "Co", "Co", "Co", "Co", "Co", "Co", "Co", "Co", "Co", "Co", "Co", "Co", "Co", "Co", "Co", "Co", "Co", "Co", "Co", "Co", "Co", "Co", "Co", "Co", "Co", "Co", "Co", "Co", "Co", "Co", "Co", "Co", "Co", "Co", "Co", "Co", "Co", "Co", "Co", "Co", "Co", "Co", "Co", "Co", "Co", "Co", "Co", "Co", "Co", "Co", "Co", "Co", "Co", "Co", "Co", "Co", "Co", "Co", "Co", "Co", "Co", "Co", "Co", "Co", "Co", "Co", "Co", "Co", "Co", "Co", "Co", "Co", "Co"], "cell": [[9.8848, 0.0, 0.0], [-4.9424, 8.560488, 0.0], [0.0, 0.0, 12.0507]], "positions": [[-0.0, 0.0, -0.0], [-0.0, 1.426748, 2.00845], [-0.0, 0.0, 4.0169], [-0.0, 1.426748, 6.02535], [-0.0, 0.0, 8.0338], [-0.0, 1.426748, 10.04225], [-1.2356, 2.140122, -0.0], [-1.2356, 3.56687, 2.00845], [-1.2356, 2.140122, 4.0169], [-1.2356, 3.56687, 6.02535], [-1.2356, 2.140122, 8.0338], [-1.2356, 3.56687, 10.04225], [-2.4712, 4.280244, -0.0], [-2.4712, 5.706992, 2.00845], [-2.4712, 4.280244, 4.0169], [-2.4712, 5.706992, 6.02535], [-2.4712, 4.280244, 8.0338], [-2.4712, 5.706992, 10.04225], [-3.7068, 6.420366, -0.0], [-3.7068, 7.847114, 2.00845], [-3.7068, 6.420366, 4.0169], [-3.7068, 7.847114, 6.02535], [-3.7068, 6.420366, 8.0338], [-3.7068, 7.847114, 10.04225], [2.4712, 0.0, -0.0], [2.4712, 1.426748, 2.00845], [2.4712, 0.0, 4.0169], [2.4712, 1.426748, 6.02535], [2.4712, 0.0, 8.0338], [2.4712, 1.426748, 10.04225], [1.2356, 2.140122, -0.0], [1.2356, 3.56687, 2.00845], [1.2356, 2.140122, 4.0169], [1.2356, 3.56687, 6.02535], [1.2356, 2.140122, 8.0338], [1.2356, 3.56687, 10.04225], [-0.0, 4.280244, -0.0], [-0.0, 5.706992, 2.00845], [-0.0, 4.280244, 4.0169], [-0.0, 5.706992, 6.02535], [-0.0, 4.280244, 8.0338], [-0.0, 5.706992, 10.04225], [-1.2356, 6.420366, -0.0], [-1.2356, 7.847114, 2.00845], [-1.2356, 6.420366, 4.0169], [-1.2356, 7.847114, 6.02535], [-1.2356, 6.420366, 8.0338], [-1.2356, 7.847114, 10.04225], [4.9424, 0.0, -0.0], [4.9424, 1.426748, 2.00845], [4.9424, 0.0, 4.0169], [4.9424, 1.426748, 6.02535], [4.9424, 0.0, 8.0338], [4.9424, 1.426748, 10.04225], [3.7068, 2.140122, -0.0], [3.7068, 3.56687, 2.00845], [3.7068, 2.140122, 4.0169], [3.7068, 3.56687, 6.02535], [3.7068, 2.140122, 8.0338], [3.7068, 3.56687, 10.04225], [2.4712, 4.280244, -0.0], [2.4712, 5.706992, 2.00845], [2.4712, 4.280244, 4.0169], [2.4712, 5.706992, 6.02535], [2.4712, 4.280244, 8.0338], [2.4712, 5.706992, 10.04225], [1.2356, 6.420366, -0.0], [1.2356, 7.847114, 2.00845], [1.2356, 6.420366, 4.0169], [1.2356, 7.847114, 6.02535], [1.2356, 6.420366, 8.0338], [1.2356, 7.847114, 10.04225], [7.4136, 0.0, -0.0], [7.4136, 1.426748, 2.00845], [7.4136, 0.0, 4.0169], [7.4136, 1.426748, 6.02535], [7.4136, 0.0, 8.0338], [7.4136, 1.426748, 10.04225], [6.178, 2.140122, -0.0], [6.178, 3.56687, 2.00845], [6.178, 2.140122, 4.0169], [6.178, 3.56687, 6.02535], [6.178, 2.140122, 8.0338], [6.178, 3.56687, 10.04225], [4.9424, 4.280244, -0.0], [4.9424, 5.706992, 2.00845], [4.9424, 4.280244, 4.0169], [4.9424, 5.706992, 6.02535], [4.9424, 4.280244, 8.0338], [4.9424, 5.706992, 10.04225], [3.7068, 6.420366, -0.0], [3.7068, 7.847114, 2.00845], [3.7068, 6.420366, 4.0169], [3.7068, 7.847114, 6.02535], [3.7068, 6.420366, 8.0338], [3.7068, 7.847114, 10.04225]]}}, {"cell": "grain with one Hg", "site": "in place of one Co, 12 neighbours at 2.56–2.57 Å and the next at 3.50", "energy_from_the_grain_eV": 0.0, "dft_version": "0.2.0", "k_mesh": [7, 7, 5], "energy_eV": -501320.50987208216, "stress_GPa": [[-2.4557, -0.0, -0.0], [-0.0, -2.4557, -0.0], [-0.0, -0.0, -2.4276]], "total_site_moment_bohr_magnetons": 178.84, "start_made_by": "relaxation in the learned potential PET-OMat", "start_angstrom": {"symbols": ["Hg", "Co", "Co", "Co", "Co", "Co", "Co", "Co", "Co", "Co", "Co", "Co", "Co", "Co", "Co", "Co", "Co", "Co", "Co", "Co", "Co", "Co", "Co", "Co", "Co", "Co", "Co", "Co", "Co", "Co", "Co", "Co", "Co", "Co", "Co", "Co", "Co", "Co", "Co", "Co", "Co", "Co", "Co", "Co", "Co", "Co", "Co", "Co", "Co", "Co", "Co", "Co", "Co", "Co", "Co", "Co", "Co", "Co", "Co", "Co", "Co", "Co", "Co", "Co", "Co", "Co", "Co", "Co", "Co", "Co", "Co", "Co", "Co", "Co", "Co", "Co", "Co", "Co", "Co", "Co", "Co", "Co", "Co", "Co", "Co", "Co", "Co", "Co", "Co", "Co", "Co", "Co", "Co", "Co", "Co", "Co"], "cell": [[9.8848, 0.0, 0.0], [-4.9424, 8.560488, 0.0], [0.0, 0.0, 12.0507]], "positions": [[0.000944, 0.003896, 0.004883], [0.000944, 1.484899, 2.115589], [0.000944, 0.003896, 4.04633], [0.000944, 1.435709, 6.030233], [0.000944, 0.003896, 8.014137], [0.000944, 1.484899, 9.944877], [-1.275463, 2.229368, 0.004883], [-1.236534, 3.580749, 2.025635], [-1.24432, 2.151001, 4.038816], [-1.234042, 3.576257, 6.030233], [-1.24432, 2.151001, 8.02165], [-1.236534, 3.580749, 10.034831], [-2.466917, 4.286068, 0.004883], [-2.46255, 5.704271, 2.025635], [-2.472332, 4.282941, 4.028282], [-2.465194, 5.708675, 6.030233], [-2.472332, 4.282941, 8.032184], [-2.46255, 5.704271, 10.034831], [-3.652344, 6.346248, 0.004883], [-3.65887, 7.823883, 2.115589], [-3.704641, 6.412402, 4.038816], [-3.70147, 7.848478, 6.030233], [-3.704641, 6.412402, 8.02165], [-3.65887, 7.823883, 9.944877], [2.566463, -0.003439, 0.004883], [2.472619, 1.430919, 2.011249], [2.483023, 0.008774, 4.038816], [2.476188, 1.432979, 6.030233], [2.483023, 0.008774, 8.02165], [2.472619, 1.430919, 10.049217], [1.277351, 2.229368, 0.004883], [1.238422, 3.580749, 2.025635], [1.246208, 2.151001, 4.038816], [1.23593, 3.576257, 6.030233], [1.246208, 2.151001, 8.02165], [1.238422, 3.580749, 10.034831], [0.000944, 4.295024, 0.004883], [0.000944, 5.710888, 2.01959], [0.000944, 4.285477, 4.026974], [0.000944, 5.710888, 6.030233], [0.000944, 4.285477, 8.033493], [0.000944, 5.710888, 10.040876], [-1.22523, 6.41882, 0.004883], [-1.225072, 7.847646, 2.025635], [-1.233498, 6.423594, 4.026974], [-1.230208, 7.847734, 6.030233], [-1.233498, 6.423594, 8.033493], [-1.225072, 7.847646, 10.034831], [4.943344, 4.1e-05, 0.004883], [4.943344, 1.42918, 2.015789], [4.943344, 0.006294, 4.028282], [4.943344, 1.432157, 6.030233], [4.943344, 0.006294, 8.032184], [4.943344, 1.42918, 10.044677], [3.715145, 2.148291, 0.004883], [3.706476, 3.571498, 2.015789], [3.709471, 2.145015, 4.019046], [3.709054, 3.57001, 6.030233], [3.709471, 2.145015, 8.04142], [3.706476, 3.571498, 10.044677], [2.468805, 4.286068, 0.004883], [2.464438, 5.704271, 2.025635], [2.474221, 4.282941, 4.028282], [2.467083, 5.708675, 6.030233], [2.474221, 4.282941, 8.032184], [2.464438, 5.704271, 10.034831], [1.227118, 6.41882, 0.004883], [1.22696, 7.847646, 2.025635], [1.235386, 6.423594, 4.026974], [1.232096, 7.847734, 6.030233], [1.235386, 6.423594, 8.033493], [1.22696, 7.847646, 10.034831], [7.320225, -0.003439, 0.004883], [7.414069, 1.430919, 2.011249], [7.403665, 0.008774, 4.038816], [7.4105, 1.432979, 6.030233], [7.403665, 0.008774, 8.02165], [7.414069, 1.430919, 10.049217], [6.171543, 2.148291, 0.004883], [6.180212, 3.571498, 2.015789], [6.177217, 2.145015, 4.019046], [6.177634, 3.57001, 6.030233], [6.177217, 2.145015, 8.04142], [6.180212, 3.571498, 10.044677], [4.943344, 4.275595, 0.004883], [4.943344, 5.71034, 2.011249], [4.943344, 4.282146, 4.019046], [4.943344, 5.706219, 6.030233], [4.943344, 4.282146, 8.04142], [4.943344, 5.71034, 10.049217], [3.654232, 6.346248, 0.004883], [3.660758, 7.823883, 2.115589], [3.706529, 6.412402, 4.038816], [3.703358, 7.848478, 6.030233], [3.706529, 6.412402, 8.02165], [3.660758, 7.823883, 9.944877]]}, "relaxed_by_dft_angstrom": {"symbols": ["Hg", "Co", "Co", "Co", "Co", "Co", "Co", "Co", "Co", "Co", "Co", "Co", "Co", "Co", "Co", "Co", "Co", "Co", "Co", "Co", "Co", "Co", "Co", "Co", "Co", "Co", "Co", "Co", "Co", "Co", "Co", "Co", "Co", "Co", "Co", "Co", "Co", "Co", "Co", "Co", "Co", "Co", "Co", "Co", "Co", "Co", "Co", "Co", "Co", "Co", "Co", "Co", "Co", "Co", "Co", "Co", "Co", "Co", "Co", "Co", "Co", "Co", "Co", "Co", "Co", "Co", "Co", "Co", "Co", "Co", "Co", "Co", "Co", "Co", "Co", "Co", "Co", "Co", "Co", "Co", "Co", "Co", "Co", "Co", "Co", "Co", "Co", "Co", "Co", "Co", "Co", "Co", "Co", "Co", "Co", "Co"], "cell": [[9.8848, 0.0, 0.0], [-4.9424, 8.560488, 0.0], [0.0, 0.0, 12.0507]], "positions": [[0.000944, 0.003896, 0.004883], [0.000944, 1.484329, 2.10213], [0.000944, 0.003896, 4.070016], [0.000944, 1.441773, 6.030233], [0.000944, 0.003896, 7.99045], [0.000944, 1.484329, 9.958336], [-1.26353, 2.225734, 0.004883], [-1.238045, 3.584547, 2.021998], [-1.245971, 2.147299, 4.025767], [-1.234976, 3.57694, 6.030233], [-1.245971, 2.147299, 8.0347], [-1.238045, 3.584547, 10.038468], [-2.475193, 4.28129, 0.004883], [-2.460016, 5.701063, 2.021998], [-2.471594, 4.283368, 4.026125], [-2.465069, 5.707525, 6.030233], [-2.471594, 4.283368, 8.034341], [-2.460016, 5.701063, 10.038468], [-3.649525, 6.358399, 0.004883], [-3.659364, 7.824168, 2.10213], [-3.708672, 6.412823, 4.025767], [-3.696218, 7.845446, 6.030233], [-3.708672, 6.412823, 8.0347], [-3.659364, 7.824168, 9.958336], [2.557348, -0.011956, 0.004883], [2.478873, 1.434529, 2.01471], [2.480643, 0.012055, 4.025767], [2.474343, 1.431914, 6.030233], [2.480643, 0.012055, 8.0347], [2.478873, 1.434529, 10.045757], [1.265418, 2.225734, 0.004883], [1.239934, 3.584547, 2.021998], [1.247859, 2.147299, 4.025767], [1.236864, 3.57694, 6.030233], [1.247859, 2.147299, 8.0347], [1.239934, 3.584547, 10.038468], [0.000944, 4.305163, 0.004883], [0.000944, 5.710888, 2.030098], [0.000944, 4.283068, 4.033443], [0.000944, 5.710888, 6.030233], [0.000944, 4.283068, 8.027023], [0.000944, 5.710888, 10.030368], [-1.21645, 6.413751, 0.004883], [-1.221027, 7.847055, 2.021998], [-1.235584, 6.424798, 4.033443], [-1.22915, 7.8482, 6.030233], [-1.235584, 6.424798, 8.027023], [-1.221027, 7.847055, 10.038468], [4.943344, 0.009597, 0.004883], [4.943344, 1.43082, 2.014668], [4.943344, 0.005441, 4.026125], [4.943344, 1.431011, 6.030233], [4.943344, 0.005441, 8.034341], [4.943344, 1.43082, 10.045798], [3.71815, 2.150026, 0.004883], [3.707896, 3.570678, 2.014668], [3.711157, 2.145989, 4.022053], [3.708062, 3.570583, 6.030233], [3.711157, 2.145989, 8.038413], [3.707896, 3.570678, 10.045798], [2.477081, 4.28129, 0.004883], [2.461904, 5.701063, 2.021998], [2.473482, 4.283368, 4.026125], [2.466958, 5.707525, 6.030233], [2.473482, 4.283368, 8.034341], [2.461904, 5.701063, 10.038468], [1.218338, 6.413751, 0.004883], [1.222915, 7.847055, 2.021998], [1.237472, 6.424798, 4.033443], [1.231038, 7.8482, 6.030233], [1.237472, 6.424798, 8.027023], [1.222915, 7.847055, 10.038468], [7.32934, -0.011956, 0.004883], [7.407815, 1.434529, 2.01471], [7.406045, 0.012055, 4.025767], [7.412345, 1.431914, 6.030233], [7.406045, 0.012055, 8.0347], [7.407815, 1.434529, 10.045757], [6.168539, 2.150026, 0.004883], [6.178792, 3.570678, 2.014668], [6.175531, 2.145989, 4.022053], [6.178626, 3.570583, 6.030233], [6.175531, 2.145989, 8.038413], [6.178792, 3.570678, 10.045798], [4.943344, 4.272125, 0.004883], [4.943344, 5.703119, 2.01471], [4.943344, 4.2802, 4.022053], [4.943344, 5.708349, 6.030233], [4.943344, 4.2802, 8.038413], [4.943344, 5.703119, 10.045757], [3.651413, 6.358399, 0.004883], [3.661252, 7.824168, 2.10213], [3.71056, 6.412823, 4.025767], [3.698107, 7.845446, 6.030233], [3.71056, 6.412823, 8.0347], [3.661252, 7.824168, 9.958336]]}}, {"cell": "clean (11-22) twin boundary", "dft_version": "0.2.0", "k_mesh": [5, 5, 2], "energy_eV": -410519.5424346271, "stress_GPa": [[1.3604, -0.0, -0.0], [-0.0, 0.4799, -0.1752], [-0.0, -0.1752, 0.0908]], "total_site_moment_bohr_magnetons": 152.52, "start_made_by": "relaxation in the learned potential PET-OMat", "start_angstrom": {"symbols": ["Co", "Co", "Co", "Co", "Co", "Co", "Co", "Co", "Co", "Co", "Co", "Co", "Co", "Co", "Co", "Co", "Co", "Co", "Co", "Co", "Co", "Co", "Co", "Co", "Co", "Co", "Co", "Co", "Co", "Co", "Co", "Co", "Co", "Co", "Co", "Co", "Co", "Co", "Co", "Co", "Co", "Co", "Co", "Co", "Co", "Co", "Co", "Co", "Co", "Co", "Co", "Co", "Co", "Co", "Co", "Co", "Co", "Co", "Co", "Co", "Co", "Co", "Co", "Co", "Co", "Co", "Co", "Co", "Co", "Co", "Co", "Co", "Co", "Co", "Co", "Co", "Co", "Co", "Co", "Co"], "cell": [[4.280244, 4.716176, -0.0], [-4.280244, 4.716176, -0.0], [0.0, 0.786029, 21.322806]], "positions": [[0.723944, 2.575243, 16.57412], [1.429356, 4.933331, 16.57412], [-1.423323, 6.639956, 17.659697], [-0.703622, 8.998044, 17.659697], [-3.556902, 5.983425, 18.693677], [1.429957, 3.625337, 18.693677], [2.86173, 5.321001, 19.757704], [-0.70843, 7.679089, 19.757704], [0.722395, 4.665199, 20.803039], [-2.849339, 7.023287, 20.803039], [2.862517, 3.218918, 0.538792], [-0.709217, 5.577006, 0.538792], [0.721608, 2.563116, 1.584127], [-2.848552, 4.921204, 1.584127], [-1.41678, 6.616868, 2.648154], [3.570079, 4.25878, 2.648154], [0.716799, 1.244161, 3.682134], [1.4365, 3.602249, 3.682134], [-1.416178, 5.308874, 4.767712], [-0.710766, 7.666962, 4.767712], [3.580911, 5.60091, 15.579038], [-1.427612, 7.958998, 15.579038], [0.703545, 3.863299, 14.423604], [-2.830489, 6.221387, 14.423604], [-1.425213, 7.945922, 13.262714], [-0.701731, 5.587834, 13.262714], [0.724181, 2.568097, 12.275909], [1.429119, 4.926185, 12.275909], [-1.421159, 6.626844, 11.177672], [-0.705785, 8.984932, 11.177672], [0.718963, 1.257273, 10.164159], [1.434337, 3.615361, 10.164159], [-1.415941, 5.31602, 9.065922], [-0.711003, 7.674108, 9.065922], [0.714909, 4.65437, 8.079118], [1.438391, 2.296283, 8.079118], [2.843667, 4.020818, 6.918227], [-0.690367, 6.378906, 6.918227], [1.440789, 2.283207, 5.762793], [-3.567734, 4.641295, 5.762793], [0.723944, 7.291419, 16.57412], [-2.850888, 4.933331, 16.57412], [2.856921, 6.639956, 17.659697], [-0.703622, 4.281868, 17.659697], [0.723342, 5.983425, 18.693677], [1.429957, 8.341513, 18.693677], [-1.418514, 5.321001, 19.757704], [-0.70843, 2.962913, 19.757704], [0.722395, 9.381375, 20.803039], [1.430905, 7.023287, 20.803039], [-1.417727, 3.218918, 0.538792], [-0.709217, 0.86083, 0.538792], [0.721608, 7.279292, 1.584127], [1.431692, 4.921204, 1.584127], [-1.41678, 1.900692, 2.648154], [-0.710165, 4.25878, 2.648154], [0.716799, 5.960337, 3.682134], [-2.843743, 3.602249, 3.682134], [2.864065, 5.308874, 4.767712], [-0.710766, 2.950786, 4.767712], [-0.699333, 5.60091, 15.579038], [-1.427612, 3.242822, 15.579038], [0.703545, 8.579475, 14.423604], [1.449755, 6.221387, 14.423604], [-1.425213, 3.229747, 13.262714], [3.578513, 5.587834, 13.262714], [0.724181, 7.284273, 12.275909], [-2.851125, 4.926185, 12.275909], [2.859085, 6.626844, 11.177672], [-0.705785, 4.268756, 11.177672], [0.718963, 5.973449, 10.164159], [-2.845907, 3.615361, 10.164159], [2.864303, 5.31602, 9.065922], [-0.711003, 2.957932, 9.065922], [-3.565335, 4.65437, 8.079118], [1.438391, 7.012458, 8.079118], [-1.436577, 4.020818, 6.918227], [-0.690367, 1.66273, 6.918227], [1.440789, 6.999383, 5.762793], [0.71251, 4.641295, 5.762793]]}, "relaxed_by_dft_angstrom": {"symbols": ["Co", "Co", "Co", "Co", "Co", "Co", "Co", "Co", "Co", "Co", "Co", "Co", "Co", "Co", "Co", "Co", "Co", "Co", "Co", "Co", "Co", "Co", "Co", "Co", "Co", "Co", "Co", "Co", "Co", "Co", "Co", "Co", "Co", "Co", "Co", "Co", "Co", "Co", "Co", "Co", "Co", "Co", "Co", "Co", "Co", "Co", "Co", "Co", "Co", "Co", "Co", "Co", "Co", "Co", "Co", "Co", "Co", "Co", "Co", "Co", "Co", "Co", "Co", "Co", "Co", "Co", "Co", "Co", "Co", "Co", "Co", "Co", "Co", "Co", "Co", "Co", "Co", "Co", "Co", "Co"], "cell": [[4.280244, 4.716176, 0.0], [-4.280244, 4.716176, 0.0], [0.0, 0.786029, 21.322806]], "positions": [[0.732962, 2.529974, 16.562484], [1.420337, 4.888062, 16.562484], [-1.426936, 6.599823, 17.658093], [-0.700009, 8.957911, 17.658093], [-3.56011, 5.962594, 18.68955], [1.433165, 3.604506, 18.68955], [2.861705, 5.31477, 19.758347], [-0.708406, 7.672858, 19.758347], [0.724321, 4.660887, 20.80102], [-2.851266, 7.018975, 20.80102], [2.864443, 3.22323, 0.540811], [-0.711144, 5.581318, 0.540811], [0.721583, 2.569347, 1.583484], [-2.848528, 4.927435, 1.583484], [-1.419988, 6.637699, 2.652281], [3.573287, 4.279611, 2.652281], [0.713186, 1.284294, 3.683738], [1.440113, 3.642382, 3.683738], [-1.40716, 5.354143, 4.779347], [-0.719785, 7.712231, 4.779347], [3.563577, 5.572901, 15.574572], [-1.410278, 7.930989, 15.574572], [0.697778, 3.814383, 14.421093], [-2.824722, 6.172471, 14.421093], [-1.410593, 7.943969, 13.262418], [-0.716351, 5.585881, 13.262418], [0.733114, 2.537089, 12.284213], [1.420186, 4.895177, 12.284213], [-1.429402, 6.611504, 11.176826], [-0.697543, 8.969592, 11.176826], [0.71072, 1.272613, 10.165005], [1.442579, 3.630701, 10.165005], [-1.407008, 5.347028, 9.057618], [-0.719936, 7.705116, 9.057618], [0.729529, 4.656324, 8.079413], [1.423771, 2.298236, 8.079413], [2.8379, 4.069734, 6.920738], [-0.6846, 6.427822, 6.920738], [1.423455, 2.311216, 5.76726], [-3.5504, 4.669304, 5.76726], [0.732962, 7.24615, 16.562484], [-2.859907, 4.888062, 16.562484], [2.853308, 6.599823, 17.658093], [-0.700009, 4.241735, 17.658093], [0.720134, 5.962594, 18.68955], [1.433165, 8.320682, 18.68955], [-1.418539, 5.31477, 19.758347], [-0.708406, 2.956682, 19.758347], [0.724321, 9.377063, 20.80102], [1.428978, 7.018975, 20.80102], [-1.415801, 3.22323, 0.540811], [-0.711144, 0.865142, 0.540811], [0.721583, 7.285523, 1.583484], [1.431716, 4.927435, 1.583484], [-1.419988, 1.921523, 2.652281], [-0.706957, 4.279611, 2.652281], [0.713186, 6.00047, 3.683738], [-2.840131, 3.642382, 3.683738], [2.873084, 5.354143, 4.779347], [-0.719785, 2.996055, 4.779347], [-0.716667, 5.572901, 15.574572], [-1.410278, 3.214813, 15.574572], [0.697778, 8.530559, 14.421093], [1.455522, 6.172471, 14.421093], [-1.410593, 3.227793, 13.262418], [3.563893, 5.585881, 13.262418], [0.733114, 7.253265, 12.284213], [-2.860058, 4.895177, 12.284213], [2.850842, 6.611504, 11.176826], [-0.697543, 4.253416, 11.176826], [0.71072, 5.988789, 10.165005], [-2.837665, 3.630701, 10.165005], [2.873236, 5.347028, 9.057618], [-0.719936, 2.98894, 9.057618], [-3.550715, 4.656324, 8.079413], [1.423771, 7.014412, 8.079413], [-1.442344, 4.069734, 6.920738], [-0.6846, 1.711646, 6.920738], [1.423455, 7.027392, 5.76726], [0.729844, 4.669304, 5.76726]]}}, {"cell": "(11-22) twin boundary with one Hg", "site": "in place of one Co, 0.0 Å from site 3, with like sites only 2.48 Å apart, 12 neighbours at 2.59–2.64 Å and the next at 3.40", "energy_from_the_grain_eV": -0.5, "dft_version": "0.2.0", "k_mesh": [5, 5, 2], "energy_eV": -419214.30344622664, "stress_GPa": [[-1.3374, -0.2224, -0.0103], [-0.2224, -1.7916, -0.0253], [-0.0103, -0.0253, -2.5544]], "total_site_moment_bohr_magnetons": 150.12, "start_made_by": "relaxation in the learned potential PET-OMat", "start_angstrom": {"symbols": ["Co", "Co", "Co", "Co", "Co", "Co", "Co", "Co", "Co", "Co", "Co", "Co", "Co", "Co", "Co", "Co", "Co", "Co", "Co", "Co", "Co", "Co", "Co", "Co", "Co", "Co", "Co", "Co", "Co", "Co", "Co", "Co", "Co", "Co", "Co", "Co", "Co", "Co", "Co", "Co", "Co", "Co", "Co", "Co", "Co", "Co", "Co", "Co", "Co", "Co", "Co", "Co", "Co", "Co", "Co", "Co", "Co", "Co", "Co", "Co", "Co", "Co", "Co", "Hg", "Co", "Co", "Co", "Co", "Co", "Co", "Co", "Co", "Co", "Co", "Co", "Co", "Co", "Co", "Co", "Co"], "cell": [[4.280244, 4.716176, 0.0], [-4.280244, 4.716176, 0.0], [0.0, 0.786029, 21.322806]], "positions": [[0.758258, 2.533995, 16.613588], [1.424553, 4.850305, 16.68011], [-1.423038, 6.602287, 17.703395], [-0.702497, 8.959906, 17.709488], [-3.561268, 5.964679, 18.733792], [1.437135, 3.600004, 18.744008], [2.860898, 5.318729, 19.796037], [-0.705491, 7.674686, 19.797302], [0.721876, 4.659027, 20.834947], [-2.84927, 7.015242, 20.837583], [2.862057, 3.22211, 0.565099], [-0.708468, 5.580732, 0.566353], [0.718759, 2.568495, 1.602497], [-2.84621, 4.926539, 1.60137], [-1.422428, 6.636235, 2.663884], [3.574966, 4.278386, 2.662989], [0.710392, 1.281467, 3.688054], [1.442646, 3.640537, 3.687444], [-1.408592, 5.352388, 4.777625], [-0.718065, 7.711264, 4.776725], [3.669548, 5.558985, 15.640583], [-1.394733, 7.946673, 15.591265], [0.631808, 3.670686, 14.42656], [-2.791413, 6.175364, 14.425575], [-1.395594, 7.968358, 13.257811], [-0.773602, 5.575092, 13.216103], [0.758513, 2.548329, 12.243718], [1.425114, 4.863658, 12.176539], [-1.425381, 6.622283, 11.142655], [-0.698975, 8.979049, 11.13607], [0.709402, 1.282401, 10.132054], [1.446568, 3.632795, 10.120544], [-1.406344, 5.359444, 9.029616], [-0.717772, 7.714983, 9.028806], [0.727979, 4.66205, 8.055924], [1.42412, 2.302243, 8.05217], [2.835646, 4.071905, 6.90627], [-0.682175, 6.430295, 6.904338], [1.425514, 2.307109, 5.755261], [-3.55179, 4.664618, 5.758083], [0.708849, 7.288291, 16.667402], [-2.84656, 4.891582, 16.620999], [2.860018, 6.600244, 17.69031], [-0.690992, 4.236744, 17.716468], [0.723705, 5.966862, 18.741963], [1.438567, 8.32287, 18.741495], [-1.418425, 5.319434, 19.796701], [-0.708086, 2.954462, 19.795565], [0.722151, 9.377197, 20.833667], [1.431248, 7.018662, 20.836905], [-1.417847, 3.222656, 0.56529], [-0.709291, 0.864305, 0.566302], [0.718866, 7.285091, 1.602312], [1.43411, 4.926148, 1.601758], [-1.422584, 1.920141, 2.663878], [-0.705277, 4.278393, 2.663382], [0.710393, 5.997849, 3.687425], [-2.837855, 3.640901, 3.687486], [2.872134, 5.351869, 4.777576], [-0.71807, 2.995354, 4.776869], [-0.777568, 5.552492, 15.631446], [-1.379669, 3.259145, 15.640007], [0.727179, 8.62287, 14.425523], [1.472749, 6.120208, 14.42719], [-1.381377, 3.282012, 13.208224], [3.669953, 5.581455, 13.207115], [0.709033, 7.302788, 12.190361], [-2.845703, 4.906006, 12.235429], [2.856962, 6.620178, 11.156486], [-0.688568, 4.256139, 11.129026], [0.714632, 6.000371, 10.123084], [-2.832122, 3.640176, 10.122555], [2.872271, 5.358997, 9.030476], [-0.719967, 2.994292, 9.030283], [-3.552157, 4.665744, 8.057752], [1.423452, 7.022405, 8.052156], [-1.444594, 4.072529, 6.906249], [-0.683433, 1.713496, 6.904457], [1.426014, 7.023053, 5.754157], [0.728244, 4.665538, 5.75705]]}, "relaxed_by_dft_angstrom": {"symbols": ["Co", "Co", "Co", "Co", "Co", "Co", "Co", "Co", "Co", "Co", "Co", "Co", "Co", "Co", "Co", "Co", "Co", "Co", "Co", "Co", "Co", "Co", "Co", "Co", "Co", "Co", "Co", "Co", "Co", "Co", "Co", "Co", "Co", "Co", "Co", "Co", "Co", "Co", "Co", "Co", "Co", "Co", "Co", "Co", "Co", "Co", "Co", "Co", "Co", "Co", "Co", "Co", "Co", "Co", "Co", "Co", "Co", "Co", "Co", "Co", "Co", "Co", "Co", "Hg", "Co", "Co", "Co", "Co", "Co", "Co", "Co", "Co", "Co", "Co", "Co", "Co", "Co", "Co", "Co", "Co"], "cell": [[4.280244, 4.716176, 0.0], [-4.280244, 4.716176, 0.0], [0.0, 0.786029, 21.322806]], "positions": [[0.758595, 2.535628, 16.627183], [1.41975, 4.849772, 16.683619], [-1.415258, 6.600958, 17.704657], [-0.703706, 8.951318, 17.713985], [-3.560769, 5.955291, 18.734734], [1.44106, 3.578449, 18.753345], [2.860063, 5.311974, 19.80021], [-0.70411, 7.659844, 19.800987], [0.718436, 4.658307, 20.838174], [-2.848685, 7.00873, 20.842385], [2.855995, 3.222084, 0.567591], [-0.70807, 5.579032, 0.570889], [0.712674, 2.570724, 1.603525], [-2.846043, 4.926535, 1.60397], [-1.430393, 6.637358, 2.663777], [3.576131, 4.276385, 2.661905], [0.701775, 1.291984, 3.688987], [1.442426, 3.649907, 3.688916], [-1.415463, 5.364038, 4.778443], [-0.720603, 7.721602, 4.778653], [3.693749, 5.554704, 15.635427], [-1.392469, 7.956256, 15.599701], [0.651313, 3.662656, 14.429417], [-2.753474, 6.183139, 14.428812], [-1.397165, 7.996095, 13.251429], [-0.749849, 5.57043, 13.209818], [0.759794, 2.557968, 12.23223], [1.418189, 4.873141, 12.169303], [-1.41903, 6.624721, 11.137857], [-0.701662, 8.972579, 11.130819], [0.708488, 1.276271, 10.134431], [1.449025, 3.616823, 10.10876], [-1.407221, 5.351567, 9.026906], [-0.721602, 7.704265, 9.019355], [0.724571, 4.650039, 8.053228], [1.421309, 2.282005, 8.048964], [2.827399, 4.079604, 6.902451], [-0.682457, 6.438091, 6.899899], [1.423045, 2.321726, 5.749157], [-3.558208, 4.678454, 5.755402], [0.706633, 7.288336, 16.670205], [-2.848464, 4.898378, 16.646905], [2.864136, 6.60114, 17.697602], [-0.700863, 4.22636, 17.728951], [0.725713, 5.950752, 18.745123], [1.435045, 8.301387, 18.74275], [-1.421088, 5.311894, 19.798023], [-0.705991, 2.943103, 19.803038], [0.717073, 9.376818, 20.838252], [1.431814, 7.011393, 20.839904], [-1.422755, 3.225044, 0.56822], [-0.709132, 0.860847, 0.569804], [0.713517, 7.28861, 1.602611], [1.433452, 4.92579, 1.601709], [-1.431085, 1.92121, 2.663269], [-0.704164, 4.276265, 2.663396], [0.702522, 6.008512, 3.688172], [-2.838232, 3.650304, 3.689755], [2.866061, 5.362362, 4.77822], [-0.721318, 3.005845, 4.780177], [-0.74954, 5.528633, 15.628733], [-1.394066, 3.262705, 15.63404], [0.750615, 8.646046, 14.42729], [1.478618, 6.140656, 14.426998], [-1.39372, 3.294843, 13.222401], [3.697702, 5.587932, 13.211872], [0.705635, 7.313075, 12.191423], [-2.846717, 4.919088, 12.210947], [2.859558, 6.623285, 11.150923], [-0.698925, 4.245361, 11.116716], [0.714345, 5.9888, 10.120817], [-2.836798, 3.623197, 10.120074], [2.87095, 5.354909, 9.025105], [-0.72094, 2.986946, 9.017318], [-3.559818, 4.655976, 8.058188], [1.421334, 7.007585, 8.052107], [-1.453587, 4.083603, 6.902882], [-0.686155, 1.71993, 6.900447], [1.42332, 7.035492, 5.750059], [0.720793, 4.679414, 5.751291]]}}, {"cell": "(11-22) twin boundary with one Hg", "site": "in place of one Co, 0.2 Å from site 1, with like sites only 2.31 Å apart, 12 neighbours at 2.50–2.97 Å and the next at 3.34", "energy_from_the_grain_eV": -0.472, "dft_version": "0.2.0", "k_mesh": [5, 5, 2], "energy_eV": -419214.2257248117, "stress_GPa": [[-1.7794, -0.2212, 0.0403], [-0.2212, -2.3253, -0.0234], [0.0403, -0.0234, -3.4083]], "total_site_moment_bohr_magnetons": 150.94, "start_made_by": "relaxation in the learned potential PET-OMat", "start_angstrom": {"symbols": ["Co", "Co", "Co", "Co", "Co", "Co", "Co", "Co", "Co", "Co", "Co", "Co", "Co", "Co", "Co", "Co", "Co", "Co", "Co", "Co", "Co", "Co", "Co", "Co", "Co", "Co", "Co", "Co", "Co", "Co", "Co", "Co", "Co", "Co", "Co", "Co", "Co", "Co", "Co", "Co", "Co", "Co", "Co", "Co", "Co", "Co", "Co", "Co", "Co", "Co", "Co", "Co", "Co", "Co", "Co", "Co", "Co", "Co", "Co", "Co", "Co", "Co", "Co", "Co", "Co", "Co", "Co", "Co", "Co", "Co", "Co", "Co", "Co", "Co", "Co", "Co", "Co", "Co", "Co", "Hg"], "cell": [[4.280244, 4.716176, 0.0], [-4.280244, 4.716176, 0.0], [0.0, 0.786029, 21.322806]], "positions": [[0.738565, 2.516651, 16.568262], [1.429915, 4.875938, 16.567518], [-1.419612, 6.579661, 17.658727], [-0.689738, 8.938146, 17.656913], [-3.552583, 5.940772, 18.679671], [1.444868, 3.5836, 18.67815], [2.86983, 5.289662, 19.741163], [-0.69511, 7.649256, 19.741369], [0.734687, 4.634264, 20.773338], [-2.836762, 6.991856, 20.772762], [2.874812, 3.191982, 0.508295], [-0.697267, 5.549061, 0.507186], [0.732997, 2.534175, 1.53654], [-2.833079, 4.891953, 1.541671], [-1.400948, 6.600606, 2.605962], [3.582505, 4.242455, 2.608227], [0.724864, 1.243862, 3.627093], [1.46506, 3.562028, 3.592419], [-1.45882, 5.306107, 4.705888], [-0.730568, 7.661466, 4.756366], [3.566982, 5.555352, 15.590319], [-1.401998, 7.911488, 15.589328], [0.700207, 3.831615, 14.446563], [-2.81905, 6.187929, 14.443591], [-1.415613, 7.996999, 13.291218], [-0.708701, 5.638442, 13.289369], [0.727957, 2.580469, 12.329809], [1.421045, 4.942939, 12.327761], [-1.432645, 6.658748, 11.229816], [-0.695124, 9.02713, 11.221198], [0.700785, 1.332017, 10.202835], [1.448444, 3.666053, 10.244979], [-1.432844, 5.416328, 9.118589], [-0.720667, 7.759888, 9.12085], [0.700908, 4.712677, 8.308287], [1.405278, 2.379581, 8.10326], [2.962965, 4.05701, 7.003153], [-0.71515, 6.488008, 7.000579], [1.451135, 2.151824, 5.768418], [-3.58073, 4.639148, 5.741178], [0.738351, 7.233573, 16.568438], [-2.849868, 4.875504, 16.567458], [2.860532, 6.57981, 17.659005], [-0.689667, 4.221991, 17.65657], [0.72757, 5.941719, 18.679531], [1.44543, 8.299843, 18.678538], [-1.409183, 5.289904, 19.740888], [-0.69506, 2.932029, 19.74108], [0.733904, 9.35244, 20.771365], [1.443126, 6.993185, 20.774254], [-1.403786, 3.195133, 0.505887], [-0.697206, 0.830742, 0.505981], [0.732497, 7.254158, 1.538694], [1.442395, 4.893033, 1.540154], [-1.413665, 1.892656, 2.590116], [-0.69381, 4.245718, 2.60972], [0.728658, 6.007911, 3.597416], [-2.845777, 3.612615, 3.633234], [2.943792, 5.340878, 4.700392], [-0.746695, 2.891993, 4.696581], [-0.713365, 5.555377, 15.588539], [-1.40177, 3.19497, 15.589083], [0.699881, 8.550024, 14.444472], [1.45947, 6.191723, 14.444934], [-1.414302, 3.28582, 13.289952], [3.568553, 5.638694, 13.293317], [0.732099, 7.310716, 12.327664], [-2.858106, 4.944293, 12.313195], [2.845671, 6.666879, 11.222089], [-0.697467, 4.299208, 11.212542], [0.709951, 6.058865, 10.23894], [-2.845935, 3.687964, 10.196764], [2.865483, 5.401513, 9.101693], [-0.749127, 3.020759, 9.096634], [-3.551824, 4.739397, 8.109177], [1.397159, 7.065783, 8.107566], [-1.538518, 4.118573, 6.998771], [-0.700125, 1.744173, 6.930545], [1.446531, 7.122742, 5.761254], [0.77043, 4.632845, 5.843954]]}, "relaxed_by_dft_angstrom": {"symbols": ["Co", "Co", "Co", "Co", "Co", "Co", "Co", "Co", "Co", "Co", "Co", "Co", "Co", "Co", "Co", "Co", "Co", "Co", "Co", "Co", "Co", "Co", "Co", "Co", "Co", "Co", "Co", "Co", "Co", "Co", "Co", "Co", "Co", "Co", "Co", "Co", "Co", "Co", "Co", "Co", "Co", "Co", "Co", "Co", "Co", "Co", "Co", "Co", "Co", "Co", "Co", "Co", "Co", "Co", "Co", "Co", "Co", "Co", "Co", "Co", "Co", "Co", "Co", "Co", "Co", "Co", "Co", "Co", "Co", "Co", "Co", "Co", "Co", "Co", "Co", "Co", "Co", "Co", "Co", "Hg"], "cell": [[4.280244, 4.716176, 0.0], [-4.280244, 4.716176, 0.0], [0.0, 0.786029, 21.322806]], "positions": [[0.746652, 2.431608, 16.577287], [1.438576, 4.781142, 16.570896], [-1.413836, 6.493534, 17.662623], [-0.685888, 8.83, 17.6551], [-3.552997, 5.867925, 18.690468], [1.450345, 3.481417, 18.677578], [2.866917, 5.216906, 19.745105], [-0.69022, 7.546156, 19.735492], [0.729654, 4.571943, 20.783312], [-2.831245, 6.897833, 20.767755], [2.869709, 3.14281, 0.51479], [-0.693748, 5.461754, 0.493654], [0.734944, 2.495799, 1.546927], [-2.833795, 4.822066, 1.534977], [-1.398173, 6.557496, 2.608453], [3.576669, 4.176427, 2.60704], [0.736668, 1.194437, 3.609029], [1.450053, 3.502913, 3.610489], [-1.423475, 5.216874, 4.69023], [-0.740491, 7.583055, 4.718075], [3.558041, 5.396785, 15.591813], [-1.373227, 7.764087, 15.590502], [0.737486, 3.840686, 14.467642], [-2.828776, 6.193414, 14.450248], [-1.389036, 8.211716, 13.316884], [-0.710628, 5.846877, 13.306219], [0.742137, 2.735866, 12.320113], [1.407993, 5.088008, 12.324617], [-1.414032, 6.827593, 11.25077], [-0.702524, 9.192354, 11.234052], [0.683946, 1.497381, 10.190729], [1.456591, 3.789353, 10.258529], [-1.467766, 5.567316, 9.161086], [-0.720749, 7.880848, 9.146813], [0.617458, 4.892158, 8.39663], [1.402577, 2.593292, 8.094029], [3.111926, 4.020158, 6.978901], [-0.782312, 6.432768, 6.971763], [1.437499, 2.049752, 5.776122], [-3.57502, 4.578886, 5.687044], [0.742973, 7.152139, 16.579368], [-2.840975, 4.778269, 16.575666], [2.864262, 6.494892, 17.662863], [-0.685009, 4.111241, 17.650092], [0.726729, 5.866054, 18.692691], [1.450581, 8.195548, 18.679417], [-1.413129, 5.214055, 19.742454], [-0.688357, 2.828494, 19.733247], [0.728405, 9.288214, 20.77765], [1.44985, 6.897406, 20.767485], [-1.413958, 3.134584, 0.509064], [-0.69242, 0.745835, 0.499754], [0.721866, 7.20923, 1.539676], [1.444218, 4.827383, 1.537563], [-1.4073, 1.846967, 2.599114], [-0.695244, 4.172474, 2.583885], [0.742842, 5.93094, 3.639807], [-2.85499, 3.530858, 3.601101], [2.925405, 5.295699, 4.71446], [-0.740692, 2.847545, 4.682746], [-0.726822, 5.392754, 15.582513], [-1.375589, 3.041567, 15.587134], [0.734286, 8.572947, 14.459465], [1.435242, 6.210772, 14.456847], [-1.382554, 3.523005, 13.312322], [3.548612, 5.864269, 13.324766], [0.76335, 7.484753, 12.321242], [-2.869687, 5.114695, 12.283439], [2.864885, 6.831572, 11.215449], [-0.708296, 4.448391, 11.179382], [0.73568, 6.225155, 10.267258], [-2.863172, 3.840214, 10.174725], [2.862181, 5.488861, 9.077445], [-0.784852, 3.09475, 9.062663], [-3.502836, 4.989862, 8.042474], [1.322537, 7.204645, 8.084982], [-1.563039, 4.113229, 6.965733], [-0.77226, 1.760044, 6.926302], [1.422411, 7.055403, 5.732284], [0.789988, 4.536192, 5.926699]]}}, {"cell": "(11-22) twin boundary with one Hg", "site": "in place of one Co, 0.1 Å from site 2, with like sites only 2.46 Å apart, 12 neighbours at 2.53–2.61 Å and the next at 3.43", "energy_from_the_grain_eV": -0.113, "dft_version": "0.2.0", "k_mesh": [5, 5, 2], "energy_eV": -419213.9106995699, "stress_GPa": [[-1.2847, -0.0173, -0.0017], [-0.0173, -2.096, -0.2367], [-0.0017, -0.2367, -2.6579]], "total_site_moment_bohr_magnetons": 150.18, "start_made_by": "relaxation in the learned potential PET-OMat", "start_angstrom": {"symbols": ["Co", "Co", "Co", "Co", "Co", "Co", "Co", "Co", "Co", "Co", "Co", "Co", "Co", "Co", "Co", "Co", "Co", "Co", "Co", "Co", "Co", "Co", "Co", "Co", "Co", "Co", "Co", "Co", "Co", "Co", "Co", "Co", "Co", "Co", "Co", "Co", "Co", "Co", "Co", "Co", "Co", "Co", "Co", "Co", "Co", "Co", "Co", "Co", "Co", "Co", "Co", "Co", "Co", "Co", "Co", "Co", "Co", "Co", "Co", "Co", "Co", "Co", "Co", "Co", "Co", "Co", "Co", "Co", "Co", "Co", "Co", "Co", "Hg", "Co", "Co", "Co", "Co", "Co", "Co", "Co"], "cell": [[4.280244, 4.716176, 0.0], [-4.280244, 4.716176, 0.0], [0.0, 0.786029, 21.322806]], "positions": [[0.73587, 2.51336, 16.589361], [1.425882, 4.87413, 16.588315], [-1.422341, 6.575418, 17.680299], [-0.692492, 8.935562, 17.680929], [-3.555261, 5.939274, 18.702572], [1.442046, 3.581994, 18.700967], [2.86731, 5.288665, 19.765632], [-0.698434, 7.647524, 19.763534], [0.73095, 4.63283, 20.799588], [-2.840011, 6.992238, 20.798585], [2.872805, 3.193712, 0.53161], [-0.699095, 5.552353, 0.529695], [0.730728, 2.539229, 1.568088], [-2.836648, 4.897157, 1.566511], [-1.41075, 6.604221, 2.626051], [3.587258, 4.247469, 2.626475], [0.724884, 1.248474, 3.656844], [1.457132, 3.604981, 3.657851], [-1.394294, 5.324808, 4.740775], [-0.701219, 7.67511, 4.732449], [3.56445, 5.549169, 15.613926], [-1.405659, 7.908323, 15.61568], [0.701738, 3.832571, 14.464112], [-2.823674, 6.182272, 14.464277], [-1.418343, 7.988657, 13.31898], [-0.707483, 5.640909, 13.303241], [0.727552, 2.585866, 12.349018], [1.416816, 4.94187, 12.324219], [-1.436591, 6.664344, 11.230852], [-0.682868, 8.979529, 11.291562], [0.763938, 1.341521, 10.239206], [1.380346, 3.631625, 10.245914], [-1.427291, 5.410486, 9.085104], [-0.712873, 7.663235, 9.079026], [0.630432, 4.710672, 8.032397], [1.407043, 2.407929, 8.081617], [2.877925, 4.017196, 6.808969], [-0.719039, 6.418483, 6.889652], [1.437907, 2.27117, 5.735424], [-3.532833, 4.615634, 5.71349], [0.73486, 7.228721, 16.588312], [-2.852551, 4.870765, 16.588126], [2.857395, 6.576736, 17.682626], [-0.692551, 4.219771, 17.677983], [0.724453, 5.939157, 18.702938], [1.441999, 8.29804, 18.701177], [-1.412967, 5.288432, 19.764626], [-0.69808, 2.931895, 19.76367], [0.731143, 9.349181, 20.799565], [1.440146, 6.991949, 20.798156], [-1.408736, 3.193508, 0.53162], [-0.69833, 0.837078, 0.529846], [0.729848, 7.252329, 1.567206], [1.44671, 4.895792, 1.56485], [-1.409118, 1.888151, 2.625717], [-0.692236, 4.251326, 2.621064], [0.724974, 5.956862, 3.652135], [-2.823485, 3.603532, 3.650235], [2.886698, 5.323371, 4.738105], [-0.709828, 2.973877, 4.727631], [-0.717691, 5.550158, 15.604393], [-1.404021, 3.186977, 15.613768], [0.69661, 8.543726, 14.463164], [1.459481, 6.186876, 14.458754], [-1.412764, 3.295746, 13.314904], [3.565046, 5.636404, 13.315398], [0.737646, 7.301277, 12.335638], [-2.861225, 4.93935, 12.331841], [2.850465, 6.707287, 11.286151], [-0.715634, 4.314261, 11.221518], [0.64899, 6.061173, 10.226033], [-2.856944, 3.688048, 10.191831], [2.866261, 5.401958, 9.025468], [-0.730024, 3.141136, 9.064999], [-3.427159, 4.760838, 8.005706], [1.31578, 7.186391, 8.000202], [-1.430005, 4.067606, 6.876994], [-0.621709, 1.76605, 6.794963], [1.432945, 6.970016, 5.726131], [0.740833, 4.62658, 5.73875]]}, "relaxed_by_dft_angstrom": {"symbols": ["Co", "Co", "Co", "Co", "Co", "Co", "Co", "Co", "Co", "Co", "Co", "Co", "Co", "Co", "Co", "Co", "Co", "Co", "Co", "Co", "Co", "Co", "Co", "Co", "Co", "Co", "Co", "Co", "Co", "Co", "Co", "Co", "Co", "Co", "Co", "Co", "Co", "Co", "Co", "Co", "Co", "Co", "Co", "Co", "Co", "Co", "Co", "Co", "Co", "Co", "Co", "Co", "Co", "Co", "Co", "Co", "Co", "Co", "Co", "Co", "Co", "Co", "Co", "Co", "Co", "Co", "Co", "Co", "Co", "Co", "Co", "Co", "Hg", "Co", "Co", "Co", "Co", "Co", "Co", "Co"], "cell": [[4.280244, 4.716176, 0.0], [-4.280244, 4.716176, 0.0], [0.0, 0.786029, 21.322806]], "positions": [[0.737072, 2.499352, 16.588854], [1.428631, 4.859969, 16.588028], [-1.423672, 6.564531, 17.679277], [-0.689289, 8.924415, 17.679405], [-3.557225, 5.935478, 18.703546], [1.445185, 3.577544, 18.702529], [2.865209, 5.283, 19.76445], [-0.696311, 7.64206, 19.763114], [0.728061, 4.629408, 20.796409], [-2.83849, 6.990202, 20.797374], [2.869856, 3.195537, 0.529395], [-0.697554, 5.55435, 0.5271], [0.727568, 2.544285, 1.565373], [-2.838044, 4.904003, 1.564511], [-1.413952, 6.605301, 2.619381], [3.587729, 4.249549, 2.623506], [0.724358, 1.256587, 3.655575], [1.456015, 3.614345, 3.653327], [-1.397312, 5.330382, 4.739885], [-0.697906, 7.678062, 4.726315], [3.565932, 5.527965, 15.617943], [-1.400715, 7.884761, 15.618132], [0.70467, 3.828336, 14.474769], [-2.821362, 6.179096, 14.471932], [-1.415097, 8.021364, 13.315765], [-0.707153, 5.661151, 13.311989], [0.739507, 2.608677, 12.355718], [1.409215, 4.954973, 12.333081], [-1.427529, 6.667432, 11.253573], [-0.689607, 9.001691, 11.27817], [0.770326, 1.358242, 10.23608], [1.38618, 3.641026, 10.245433], [-1.426217, 5.411757, 9.086229], [-0.724279, 7.666523, 9.090286], [0.63622, 4.725455, 8.036104], [1.396728, 2.400685, 8.078517], [2.89423, 3.999787, 6.828922], [-0.731528, 6.397332, 6.887526], [1.436258, 2.283553, 5.732258], [-3.527479, 4.615645, 5.707246], [0.735619, 7.214919, 16.587726], [-2.850839, 4.85649, 16.588143], [2.855784, 6.566415, 17.680849], [-0.688786, 4.208565, 17.677676], [0.722456, 5.934775, 18.704062], [1.445003, 8.293661, 18.70213], [-1.415507, 5.282736, 19.764298], [-0.695955, 2.926642, 19.763435], [0.728981, 9.346617, 20.797342], [1.441943, 6.989333, 20.794919], [-1.412252, 3.196188, 0.530805], [-0.69775, 0.83946, 0.527726], [0.727206, 7.256214, 1.560964], [1.446184, 4.899243, 1.558359], [-1.413425, 1.88504, 2.623909], [-0.692912, 4.252888, 2.618655], [0.724136, 5.959687, 3.642158], [-2.830647, 3.608477, 3.641897], [2.882864, 5.329284, 4.73945], [-0.719639, 2.976487, 4.715139], [-0.714995, 5.526444, 15.611388], [-1.402618, 3.166146, 15.61526], [0.699955, 8.540487, 14.467087], [1.463357, 6.182972, 14.463569], [-1.411184, 3.3269, 13.318669], [3.567266, 5.662099, 13.319713], [0.735391, 7.324444, 12.327892], [-2.858798, 4.953038, 12.333569], [2.864861, 6.705409, 11.283732], [-0.719267, 4.322324, 11.225644], [0.646485, 6.066391, 10.213058], [-2.851696, 3.682011, 10.205478], [2.864599, 5.400319, 9.033366], [-0.728592, 3.13416, 9.06837], [-3.443965, 4.734277, 8.01772], [1.3207, 7.176291, 8.000763], [-1.418843, 4.070458, 6.867553], [-0.623923, 1.776596, 6.79505], [1.414161, 6.963735, 5.720362], [0.73945, 4.620872, 5.73008]]}}, {"cell": "clean (10-13) twin boundary", "dft_version": "0.2.0", "k_mesh": [5, 4, 2], "energy_eV": -492624.10364061885, "stress_GPa": [[1.2645, -0.041, 0.0491], [-0.041, -0.2056, 0.6245], [0.0491, 0.6245, -1.3736]], "total_site_moment_bohr_magnetons": 182.85, "start_made_by": "relaxation in the learned potential PET-OMat", "start_angstrom": {"symbols": ["Co", "Co", "Co", "Co", "Co", "Co", "Co", "Co", "Co", "Co", "Co", "Co", "Co", "Co", "Co", "Co", "Co", "Co", "Co", "Co", "Co", "Co", "Co", "Co", "Co", "Co", "Co", "Co", "Co", "Co", "Co", "Co", "Co", "Co", "Co", "Co", "Co", "Co", "Co", "Co", "Co", "Co", "Co", "Co", "Co", "Co", "Co", "Co", "Co", "Co", "Co", "Co", "Co", "Co", "Co", "Co", "Co", "Co", "Co", "Co", "Co", "Co", "Co", "Co", "Co", "Co", "Co", "Co", "Co", "Co", "Co", "Co", "Co", "Co", "Co", "Co", "Co", "Co", "Co", "Co", "Co", "Co", "Co", "Co", "Co", "Co", "Co", "Co", "Co", "Co", "Co", "Co", "Co", "Co", "Co", "Co"], "cell": [[7.4136, -0.0, -0.0], [-1.2356, 7.573413, -0.0], [-1.215007, 3.408036, 18.323157]], "positions": [[-0.071308, 6.622977, 14.481164], [2.400143, 10.134631, 14.23582], [1.165683, 8.470798, 15.61734], [-0.070311, 4.372035, 15.399248], [2.402095, 10.296046, 16.721732], [1.16606, 6.199172, 16.549107], [-0.068477, 4.54036, 17.865821], [-0.068237, 8.03134, 17.679883], [2.383431, 2.960263, 0.669732], [2.383671, 6.451243, 0.483794], [1.149134, 4.792431, 1.800508], [-0.086902, 0.695556, 1.627882], [2.385504, 6.619567, 2.950367], [1.149511, 2.520805, 2.732275], [-0.084949, 0.856972, 4.113794], [2.386501, 4.368625, 3.86845], [3.635179, 8.303129, 13.210129], [1.162331, 4.779273, 13.293184], [-0.075213, 2.949952, 12.064503], [-0.074289, 6.498415, 12.054003], [1.15883, 4.775444, 10.830948], [1.159183, 8.288173, 10.879035], [2.392717, 6.615387, 9.615849], [1.15929, 2.550564, 9.904503], [1.155904, 8.441039, 8.445111], [-0.077523, 4.376215, 8.733765], [1.156011, 2.70343, 7.470579], [1.156364, 6.216159, 7.518666], [2.389483, 4.493188, 6.295611], [2.390407, 8.041651, 6.285111], [1.152863, 6.21233, 5.05643], [1.151215, 2.688474, 5.139485], [2.399892, 6.622977, 14.481164], [4.871343, 10.134631, 14.23582], [3.636883, 8.470798, 15.61734], [2.400889, 4.372035, 15.399248], [4.873295, 10.296046, 16.721732], [3.63726, 6.199172, 16.549107], [2.402723, 4.54036, 17.865821], [2.402963, 8.03134, 17.679883], [4.854631, 2.960263, 0.669732], [4.854871, 6.451243, 0.483794], [3.620334, 4.792431, 1.800508], [2.384298, 0.695556, 1.627882], [4.856704, 6.619567, 2.950367], [3.620711, 2.520805, 2.732275], [2.386251, 0.856972, 4.113794], [4.857701, 4.368625, 3.86845], [-1.307221, 8.303129, 13.210129], [3.633531, 4.779273, 13.293184], [2.395987, 2.949952, 12.064503], [2.396911, 6.498415, 12.054003], [3.63003, 4.775444, 10.830948], [3.630383, 8.288173, 10.879035], [4.863917, 6.615387, 9.615849], [3.63049, 2.550564, 9.904503], [3.627104, 8.441039, 8.445111], [2.393677, 4.376215, 8.733765], [3.627211, 2.70343, 7.470579], [3.627564, 6.216159, 7.518666], [4.860683, 4.493188, 6.295611], [4.861607, 8.041651, 6.285111], [3.624063, 6.21233, 5.05643], [3.622415, 2.688474, 5.139485], [4.871092, 6.622977, 14.481164], [-0.071057, 10.134631, 14.23582], [-1.305517, 8.470798, 15.61734], [4.872089, 4.372035, 15.399248], [-0.069105, 10.296046, 16.721732], [-1.30514, 6.199172, 16.549107], [4.873923, 4.54036, 17.865821], [4.874163, 8.03134, 17.679883], [-0.087769, 2.960263, 0.669732], [-0.087529, 6.451243, 0.483794], [6.091534, 4.792431, 1.800508], [4.855498, 0.695556, 1.627882], [-0.085696, 6.619567, 2.950367], [6.091911, 2.520805, 2.732275], [4.857451, 0.856972, 4.113794], [-0.084699, 4.368625, 3.86845], [1.163979, 8.303129, 13.210129], [6.104731, 4.779273, 13.293184], [4.867187, 2.949952, 12.064503], [4.868111, 6.498415, 12.054003], [6.10123, 4.775444, 10.830948], [-1.312017, 8.288173, 10.879035], [-0.078483, 6.615387, 9.615849], [6.10169, 2.550564, 9.904503], [-1.315296, 8.441039, 8.445111], [4.864877, 4.376215, 8.733765], [6.098411, 2.70343, 7.470579], [6.098764, 6.216159, 7.518666], [-0.081717, 4.493188, 6.295611], [-0.080793, 8.041651, 6.285111], [6.095263, 6.21233, 5.05643], [6.093615, 2.688474, 5.139485]]}, "relaxed_by_dft_angstrom": {"symbols": ["Co", "Co", "Co", "Co", "Co", "Co", "Co", "Co", "Co", "Co", "Co", "Co", "Co", "Co", "Co", "Co", "Co", "Co", "Co", "Co", "Co", "Co", "Co", "Co", "Co", "Co", "Co", "Co", "Co", "Co", "Co", "Co", "Co", "Co", "Co", "Co", "Co", "Co", "Co", "Co", "Co", "Co", "Co", "Co", "Co", "Co", "Co", "Co", "Co", "Co", "Co", "Co", "Co", "Co", "Co", "Co", "Co", "Co", "Co", "Co", "Co", "Co", "Co", "Co", "Co", "Co", "Co", "Co", "Co", "Co", "Co", "Co", "Co", "Co", "Co", "Co", "Co", "Co", "Co", "Co", "Co", "Co", "Co", "Co", "Co", "Co", "Co", "Co", "Co", "Co", "Co", "Co", "Co", "Co", "Co", "Co"], "cell": [[7.4136, 0.0, 0.0], [-1.2356, 7.573413, 0.0], [-1.215007, 3.408036, 18.323157]], "positions": [[-0.06932, 6.64885, 14.47396], [2.400984, 10.188951, 14.239893], [1.166637, 8.493924, 15.610114], [-0.069882, 4.396785, 15.414468], [2.402877, 10.306472, 16.720107], [1.166482, 6.215333, 16.553379], [-0.067511, 4.54457, 17.866509], [-0.068581, 8.035026, 17.674411], [2.383775, 2.956576, 0.675203], [2.382705, 6.447033, 0.483105], [1.148712, 4.776269, 1.796236], [-0.087683, 0.68513, 1.629508], [2.385076, 6.594818, 2.935146], [1.148557, 2.497679, 2.739501], [-0.08579, 0.802652, 4.109722], [2.384514, 4.342753, 3.875654], [3.637808, 8.35349, 13.205769], [1.164238, 4.825351, 13.292336], [-0.073833, 2.960245, 12.063854], [-0.073758, 6.544958, 12.053278], [1.159217, 4.806254, 10.841246], [1.15712, 8.32475, 10.874947], [2.392562, 6.612077, 9.636264], [1.158405, 2.586865, 9.895426], [1.156789, 8.404738, 8.454189], [-0.077368, 4.379525, 8.713351], [1.158074, 2.666853, 7.474667], [1.155977, 6.185349, 7.508368], [2.388952, 4.446644, 6.296336], [2.389027, 8.031358, 6.285761], [1.150956, 6.166251, 5.057279], [1.148586, 2.638112, 5.143846], [2.40188, 6.64885, 14.47396], [4.872184, 10.188951, 14.239893], [3.637837, 8.493924, 15.610114], [2.401318, 4.396785, 15.414468], [4.874077, 10.306472, 16.720107], [3.637682, 6.215333, 16.553379], [2.403689, 4.54457, 17.866509], [2.402619, 8.035026, 17.674411], [4.854975, 2.956576, 0.675203], [4.853905, 6.447033, 0.483105], [3.619912, 4.776269, 1.796236], [2.383517, 0.68513, 1.629508], [4.856276, 6.594818, 2.935146], [3.619757, 2.497679, 2.739501], [2.38541, 0.802652, 4.109722], [4.855714, 4.342753, 3.875654], [-1.304592, 8.35349, 13.205769], [3.635438, 4.825351, 13.292336], [2.397367, 2.960245, 12.063854], [2.397442, 6.544958, 12.053278], [3.630417, 4.806254, 10.841246], [3.62832, 8.32475, 10.874947], [4.863762, 6.612077, 9.636264], [3.629605, 2.586865, 9.895426], [3.627989, 8.404738, 8.454189], [2.393832, 4.379525, 8.713351], [3.629274, 2.666853, 7.474667], [3.627177, 6.185349, 7.508368], [4.860152, 4.446644, 6.296336], [4.860227, 8.031358, 6.285761], [3.622156, 6.166251, 5.057279], [3.619786, 2.638112, 5.143846], [4.87308, 6.64885, 14.47396], [-0.070216, 10.188951, 14.239893], [-1.304563, 8.493924, 15.610114], [4.872518, 4.396785, 15.414468], [-0.068323, 10.306472, 16.720107], [-1.304718, 6.215333, 16.553379], [4.874889, 4.54457, 17.866509], [4.873819, 8.035026, 17.674411], [-0.087425, 2.956576, 0.675203], [-0.088495, 6.447033, 0.483105], [6.091112, 4.776269, 1.796236], [4.854717, 0.68513, 1.629508], [-0.086124, 6.594818, 2.935146], [6.090957, 2.497679, 2.739501], [4.85661, 0.802652, 4.109722], [-0.086686, 4.342753, 3.875654], [1.166608, 8.35349, 13.205769], [6.106638, 4.825351, 13.292336], [4.868567, 2.960245, 12.063854], [4.868642, 6.544958, 12.053278], [6.101617, 4.806254, 10.841246], [-1.31408, 8.32475, 10.874947], [-0.078638, 6.612077, 9.636264], [6.100805, 2.586865, 9.895426], [-1.314411, 8.404738, 8.454189], [4.865032, 4.379525, 8.713351], [6.100474, 2.666853, 7.474667], [6.098377, 6.185349, 7.508368], [-0.082248, 4.446644, 6.296336], [-0.082173, 8.031358, 6.285761], [6.093356, 6.166251, 5.057279], [6.090986, 2.638112, 5.143846]]}}, {"cell": "(10-13) twin boundary with one Hg", "site": "in place of one Co, 0.0 Å from site 4, with like sites only 2.47 Å apart, 12 neighbours at 2.56–2.65 Å and the next at 3.49", "energy_from_the_grain_eV": -0.6, "dft_version": "0.2.0", "k_mesh": [5, 4, 2], "energy_eV": -501318.97419500834, "stress_GPa": [[-1.2707, -0.0442, 0.0415], [-0.0442, -1.6862, 0.7202], [0.0415, 0.7202, -3.6797]], "total_site_moment_bohr_magnetons": 180.44, "start_made_by": "relaxation in the learned potential PET-OMat", "start_angstrom": {"symbols": ["Co", "Co", "Co", "Co", "Co", "Co", "Co", "Co", "Co", "Co", "Co", "Co", "Co", "Co", "Co", "Co", "Co", "Co", "Co", "Co", "Co", "Co", "Co", "Co", "Co", "Co", "Co", "Co", "Co", "Hg", "Co", "Co", "Co", "Co", "Co", "Co", "Co", "Co", "Co", "Co", "Co", "Co", "Co", "Co", "Co", "Co", "Co", "Co", "Co", "Co", "Co", "Co", "Co", "Co", "Co", "Co", "Co", "Co", "Co", "Co", "Co", "Co", "Co", "Co", "Co", "Co", "Co", "Co", "Co", "Co", "Co", "Co", "Co", "Co", "Co", "Co", "Co", "Co", "Co", "Co", "Co", "Co", "Co", "Co", "Co", "Co", "Co", "Co", "Co", "Co", "Co", "Co", "Co", "Co", "Co", "Co"], "cell": [[7.4136, 0.0, 0.0], [-1.2356, 7.573413, 0.0], [-1.215007, 3.408036, 18.323157]], "positions": [[-0.065966, 6.655711, 14.485734], [2.404197, 10.195874, 14.253149], [1.16909, 8.500661, 15.620472], [-0.067168, 4.402608, 15.420486], [2.404437, 10.312918, 16.721128], [1.168581, 6.220445, 16.553562], [-0.067526, 4.549281, 17.857611], [-0.067725, 8.039591, 17.66928], [2.381507, 2.962357, 0.661846], [2.38294, 6.450162, 0.471842], [1.146605, 4.782011, 1.778625], [-0.085334, 0.689793, 1.614025], [2.385038, 6.595889, 2.916023], [1.14167, 2.506119, 2.72175], [-0.084439, 0.793422, 4.09227], [2.371146, 4.351102, 3.850188], [3.643356, 8.358088, 13.235979], [1.16611, 4.831696, 13.309146], [-0.072181, 2.965156, 12.08734], [-0.073193, 6.549049, 12.076418], [1.158719, 4.81414, 10.867128], [1.151435, 8.331202, 10.918023], [2.392214, 6.618675, 9.665059], [1.150373, 2.595406, 9.92136], [1.125099, 8.439967, 8.571014], [-0.079555, 4.368839, 8.732238], [1.162179, 2.664131, 7.482424], [1.113119, 6.135697, 7.568699], [2.382203, 4.462904, 6.300877], [2.389318, 8.085833, 6.290908], [1.107293, 6.115, 5.005514], [1.150441, 2.631846, 5.143511], [2.405754, 6.653258, 14.487821], [4.875714, 10.19468, 14.251703], [3.639516, 8.50034, 15.620372], [2.403604, 4.401762, 15.41966], [4.876204, 10.311609, 16.718107], [3.641121, 6.219896, 16.553397], [2.404855, 4.552653, 17.855138], [2.404482, 8.038134, 17.671266], [4.858656, 2.962155, 0.660533], [4.857323, 6.449031, 0.469617], [3.619826, 4.785653, 1.779486], [2.382406, 0.685939, 1.601574], [4.862556, 6.595889, 2.906526], [3.621225, 2.50885, 2.704184], [2.355229, 0.828642, 4.004343], [4.87032, 4.350966, 3.850827], [-1.298802, 8.360416, 13.217139], [3.638008, 4.831806, 13.308657], [2.396682, 2.969017, 12.086742], [2.397644, 6.549719, 12.075722], [3.6308, 4.819702, 10.866387], [3.625163, 8.331953, 10.920158], [4.867983, 6.615817, 9.67147], [3.629555, 2.599572, 9.937573], [3.659976, 8.440084, 8.569573], [2.381932, 4.388982, 8.747591], [3.627132, 2.764897, 7.552157], [3.667617, 6.13161, 7.569399], [4.871217, 4.434138, 6.300067], [4.95547, 8.012649, 6.289925], [3.662332, 6.110415, 5.004288], [3.614874, 2.744933, 5.069883], [4.878062, 6.655533, 14.486238], [-0.067305, 10.194805, 14.251919], [-1.302007, 8.500728, 15.613811], [4.875058, 4.402539, 15.420162], [-0.066713, 10.312476, 16.719811], [-1.301566, 6.221042, 16.552453], [4.879067, 4.549195, 17.857766], [4.876943, 8.038377, 17.667541], [-0.08597, 2.959746, 0.660181], [-0.088914, 6.44985, 0.469754], [6.093549, 4.775158, 1.776212], [4.856635, 0.686422, 1.59968], [-0.092274, 6.587593, 2.90952], [6.098549, 2.497885, 2.718256], [4.885028, 0.828008, 4.004143], [-0.090154, 4.33035, 3.864944], [1.173318, 8.358798, 13.23513], [6.10954, 4.831404, 13.310237], [4.870719, 2.968298, 12.087792], [4.871573, 6.549494, 12.076645], [6.103498, 4.807665, 10.869428], [-1.315103, 8.328117, 10.893395], [-0.084321, 6.606236, 9.669973], [6.107412, 2.587006, 9.924142], [-1.311618, 8.396139, 8.475422], [4.880414, 4.387521, 8.745497], [6.10162, 2.657629, 7.484926], [6.100438, 6.162196, 7.533089], [-0.08581, 4.430561, 6.299033], [-0.177337, 8.020892, 6.286785], [6.094502, 6.143729, 5.041187], [6.087554, 2.624848, 5.140298]]}, "relaxed_by_dft_angstrom": {"symbols": ["Co", "Co", "Co", "Co", "Co", "Co", "Co", "Co", "Co", "Co", "Co", "Co", "Co", "Co", "Co", "Co", "Co", "Co", "Co", "Co", "Co", "Co", "Co", "Co", "Co", "Co", "Co", "Co", "Co", "Hg", "Co", "Co", "Co", "Co", "Co", "Co", "Co", "Co", "Co", "Co", "Co", "Co", "Co", "Co", "Co", "Co", "Co", "Co", "Co", "Co", "Co", "Co", "Co", "Co", "Co", "Co", "Co", "Co", "Co", "Co", "Co", "Co", "Co", "Co", "Co", "Co", "Co", "Co", "Co", "Co", "Co", "Co", "Co", "Co", "Co", "Co", "Co", "Co", "Co", "Co", "Co", "Co", "Co", "Co", "Co", "Co", "Co", "Co", "Co", "Co", "Co", "Co", "Co", "Co", "Co", "Co"], "cell": [[7.4136, 0.0, 0.0], [-1.2356, 7.573413, 0.0], [-1.215007, 3.408036, 18.323157]], "positions": [[-0.065719, 6.651382, 14.48287], [2.404518, 10.189431, 14.259643], [1.169339, 8.502326, 15.612183], [-0.06737, 4.399051, 15.423604], [2.405195, 10.313452, 16.715528], [1.168744, 6.214352, 16.558935], [-0.065625, 4.552086, 17.851625], [-0.067936, 8.034979, 17.673862], [2.381375, 2.968887, 0.654437], [2.38337, 6.445872, 0.471617], [1.149097, 4.786624, 1.772034], [-0.08531, 0.685832, 1.621356], [2.38693, 6.604129, 2.902689], [1.148614, 2.501513, 2.728611], [-0.083045, 0.817442, 4.067593], [2.375165, 4.34579, 3.857852], [3.642848, 8.346798, 13.240603], [1.165498, 4.818632, 13.29967], [-0.072359, 2.951121, 12.081599], [-0.074079, 6.539395, 12.077352], [1.158176, 4.804, 10.871928], [1.151519, 8.317575, 10.913222], [2.391864, 6.626185, 9.673057], [1.155154, 2.586375, 9.91201], [1.122428, 8.448352, 8.557036], [-0.083957, 4.363922, 8.737859], [1.15325, 2.687294, 7.483237], [1.096101, 6.148647, 7.557938], [2.375844, 4.488718, 6.300437], [2.386678, 8.053057, 6.293211], [1.095737, 6.129787, 5.014904], [1.145542, 2.656194, 5.139395], [2.405731, 6.646493, 14.485376], [4.876286, 10.188767, 14.255499], [3.639588, 8.502595, 15.611848], [2.403727, 4.396195, 15.425675], [4.877352, 10.314019, 16.712613], [3.640349, 6.214026, 16.559555], [2.405692, 4.556234, 17.850625], [2.405342, 8.028016, 17.681217], [4.860563, 2.966696, 0.65439], [4.857929, 6.446147, 0.473979], [3.621204, 4.789676, 1.776029], [2.384211, 0.677068, 1.617747], [4.863358, 6.596446, 2.90456], [3.620724, 2.507629, 2.703846], [2.357976, 0.837431, 4.023476], [4.873785, 4.335478, 3.852509], [-1.298495, 8.349312, 13.225814], [3.639295, 4.817266, 13.297118], [2.395454, 2.957723, 12.086256], [2.396437, 6.535421, 12.081647], [3.629136, 4.811655, 10.870585], [3.622242, 8.317426, 10.91547], [4.865089, 6.611997, 9.66907], [3.625613, 2.600052, 9.942331], [3.658941, 8.445013, 8.555677], [2.383152, 4.387269, 8.740935], [3.624722, 2.768248, 7.542681], [3.682075, 6.144717, 7.554575], [4.884946, 4.456606, 6.298708], [4.951395, 8.022583, 6.2909], [3.676499, 6.125539, 5.01808], [3.619259, 2.755633, 5.077358], [4.87739, 6.649536, 14.483965], [-0.067461, 10.187803, 14.256517], [-1.302159, 8.501097, 15.607456], [4.874745, 4.3981, 15.425545], [-0.066331, 10.314134, 16.713007], [-1.30175, 6.213595, 16.562335], [4.87806, 4.551857, 17.851598], [4.877655, 8.03553, 17.671628], [-0.085201, 2.963294, 0.654889], [-0.087156, 6.448179, 0.473703], [6.094602, 4.784523, 1.764705], [4.856185, 0.675151, 1.616678], [-0.092452, 6.590541, 2.905539], [6.095356, 2.494257, 2.726682], [4.883657, 0.834166, 4.023367], [-0.090513, 4.324524, 3.85857], [1.17496, 8.34913, 13.23833], [6.110496, 4.820206, 13.300884], [4.872072, 2.955209, 12.088595], [4.871627, 6.540271, 12.078598], [6.101146, 4.80187, 10.877415], [-1.317698, 8.319465, 10.893328], [-0.086603, 6.605871, 9.668531], [6.099706, 2.579704, 9.915242], [-1.312539, 8.42076, 8.496951], [4.878098, 4.37355, 8.743981], [6.108733, 2.671369, 7.482828], [6.097875, 6.179752, 7.527454], [-0.092236, 4.454462, 6.296422], [-0.179241, 8.037287, 6.292093], [6.09482, 6.166906, 5.049664], [6.101737, 2.640307, 5.139734]]}}, {"cell": "(10-13) twin boundary with one Hg", "site": "in place of one Co, 0.1 Å from site 7, with like sites only 2.45 Å apart, 12 neighbours at 2.52–2.64 Å and the next at 3.42", "energy_from_the_grain_eV": -0.199, "dft_version": "0.2.0", "k_mesh": [5, 4, 2], "energy_eV": -501318.5738085075, "stress_GPa": [[-1.1094, -0.0345, 0.0279], [-0.0345, -2.2236, 0.6673], [0.0279, 0.6673, -3.6709]], "total_site_moment_bohr_magnetons": 180.54, "start_made_by": "relaxation in the learned potential PET-OMat", "start_angstrom": {"symbols": ["Co", "Co", "Co", "Co", "Co", "Co", "Co", "Co", "Co", "Co", "Co", "Co", "Co", "Co", "Co", "Co", "Co", "Hg", "Co", "Co", "Co", "Co", "Co", "Co", "Co", "Co", "Co", "Co", "Co", "Co", "Co", "Co", "Co", "Co", "Co", "Co", "Co", "Co", "Co", "Co", "Co", "Co", "Co", "Co", "Co", "Co", "Co", "Co", "Co", "Co", "Co", "Co", "Co", "Co", "Co", "Co", "Co", "Co", "Co", "Co", "Co", "Co", "Co", "Co", "Co", "Co", "Co", "Co", "Co", "Co", "Co", "Co", "Co", "Co", "Co", "Co", "Co", "Co", "Co", "Co", "Co", "Co", "Co", "Co", "Co", "Co", "Co", "Co", "Co", "Co", "Co", "Co", "Co", "Co", "Co", "Co"], "cell": [[7.4136, 0.0, 0.0], [-1.2356, 7.573413, 0.0], [-1.215007, 3.408036, 18.323157]], "positions": [[-0.10614, 6.706905, 14.528663], [2.401169, 10.200634, 14.249424], [1.182436, 8.489616, 15.646748], [-0.103126, 4.383583, 15.525747], [2.411804, 10.301544, 16.753612], [1.170322, 6.218315, 16.57665], [-0.066537, 4.550272, 17.906608], [-0.066094, 8.031806, 17.700423], [2.38578, 2.960156, 0.693939], [2.386885, 6.447102, 0.509465], [1.149204, 4.778714, 1.810524], [-0.088452, 0.687061, 1.64906], [2.385876, 6.596043, 2.945988], [1.14993, 2.498666, 2.746443], [-0.086214, 0.804398, 4.114114], [2.38403, 4.344119, 3.87782], [3.649206, 8.38058, 13.216157], [1.166987, 4.792702, 13.273522], [-0.117844, 2.859176, 11.982111], [-0.127126, 6.637899, 11.999097], [1.1593, 4.820349, 10.71058], [1.155128, 8.321189, 10.844524], [2.398575, 6.625571, 9.606897], [1.158427, 2.589073, 9.852969], [1.158701, 8.410452, 8.434391], [-0.086549, 4.385448, 8.682991], [1.159311, 2.670579, 7.453714], [1.156854, 6.188839, 7.49264], [2.388909, 4.450704, 6.284123], [2.389409, 8.032765, 6.279147], [1.150955, 6.169071, 5.054608], [1.145786, 2.639882, 5.137193], [2.449838, 6.706736, 14.524564], [4.877649, 10.212005, 14.255142], [3.644547, 8.513947, 15.629826], [2.441858, 4.382789, 15.525608], [4.870187, 10.310142, 16.75966], [3.646938, 6.229363, 16.588144], [2.408513, 4.550825, 17.90484], [2.407438, 8.034321, 17.703304], [4.857569, 2.960567, 0.699028], [4.854356, 6.450045, 0.510819], [3.620888, 4.777514, 1.812245], [2.385327, 0.683767, 1.651099], [4.856284, 6.595653, 2.946902], [3.620146, 2.498649, 2.749234], [2.385146, 0.804899, 4.114566], [4.854744, 4.343704, 3.8822], [-1.311407, 8.362513, 13.212482], [3.723765, 4.842073, 13.305704], [2.436529, 2.843572, 11.989461], [2.458224, 6.637165, 12.000087], [3.627045, 4.813065, 10.842199], [3.631791, 8.35087, 10.858179], [4.85906, 6.613659, 9.624126], [3.63482, 2.598588, 9.867893], [3.630923, 8.409556, 8.44004], [2.404496, 4.387376, 8.683933], [3.63389, 2.66881, 7.461509], [3.629565, 6.191422, 7.494013], [4.859335, 4.449385, 6.293224], [4.859092, 8.034464, 6.277542], [3.622375, 6.167613, 5.055841], [3.616667, 2.639488, 5.14242], [4.873859, 6.666614, 14.496923], [-0.064237, 10.07368, 14.357198], [-1.318706, 8.490884, 15.646085], [4.874025, 4.402765, 15.453534], [-0.066854, 10.301027, 16.770384], [-1.308309, 6.220225, 16.59036], [4.875266, 4.547229, 17.894718], [4.873276, 8.041501, 17.706615], [-0.088527, 2.961822, 0.69828], [-0.089222, 6.447186, 0.51133], [6.090413, 4.778874, 1.814233], [4.857216, 0.686969, 1.649717], [-0.086201, 6.596568, 2.946396], [6.09163, 2.49947, 2.750605], [4.855905, 0.804623, 4.114601], [-0.086814, 4.344547, 3.877901], [1.175936, 8.335886, 13.218339], [6.023558, 4.848479, 13.304269], [4.869567, 2.969211, 12.059148], [4.866699, 6.583238, 12.042565], [6.103162, 4.819935, 10.83968], [-1.319505, 8.32761, 10.842662], [-0.081664, 6.620036, 9.599976], [6.094288, 2.609639, 9.862989], [-1.318101, 8.411896, 8.435944], [4.864945, 4.39014, 8.706191], [6.098341, 2.669254, 7.459163], [6.094889, 6.191259, 7.494666], [-0.083104, 4.451571, 6.283958], [-0.08292, 8.032778, 6.278764], [6.092332, 6.167985, 5.056092], [6.089093, 2.640315, 5.14126]]}, "relaxed_by_dft_angstrom": {"symbols": ["Co", "Co", "Co", "Co", "Co", "Co", "Co", "Co", "Co", "Co", "Co", "Co", "Co", "Co", "Co", "Co", "Co", "Hg", "Co", "Co", "Co", "Co", "Co", "Co", "Co", "Co", "Co", "Co", "Co", "Co", "Co", "Co", "Co", "Co", "Co", "Co", "Co", "Co", "Co", "Co", "Co", "Co", "Co", "Co", "Co", "Co", "Co", "Co", "Co", "Co", "Co", "Co", "Co", "Co", "Co", "Co", "Co", "Co", "Co", "Co", "Co", "Co", "Co", "Co", "Co", "Co", "Co", "Co", "Co", "Co", "Co", "Co", "Co", "Co", "Co", "Co", "Co", "Co", "Co", "Co", "Co", "Co", "Co", "Co", "Co", "Co", "Co", "Co", "Co", "Co", "Co", "Co", "Co", "Co", "Co", "Co"], "cell": [[7.4136, 0.0, 0.0], [-1.2356, 7.573413, 0.0], [-1.215007, 3.408036, 18.323157]], "positions": [[-0.120196, 6.703704, 14.525265], [2.407324, 10.190772, 14.259468], [1.181874, 8.499805, 15.638609], [-0.096589, 4.384821, 15.510247], [2.407544, 10.312303, 16.738612], [1.16904, 6.217248, 16.591137], [-0.0656, 4.561989, 17.895747], [-0.06793, 8.029658, 17.703197], [2.385796, 2.968905, 0.693788], [2.388203, 6.444928, 0.515552], [1.148894, 4.789079, 1.800927], [-0.088251, 0.686863, 1.656097], [2.384651, 6.600199, 2.944203], [1.149746, 2.498492, 2.75425], [-0.086208, 0.808622, 4.111497], [2.382112, 4.345515, 3.882354], [3.643753, 8.379179, 13.209695], [1.167658, 4.772176, 13.274993], [-0.120262, 2.858961, 11.996926], [-0.122032, 6.60299, 12.009974], [1.159546, 4.801605, 10.709157], [1.156099, 8.302701, 10.837998], [2.402459, 6.624896, 9.596351], [1.162361, 2.583632, 9.865386], [1.160736, 8.414722, 8.433529], [-0.084306, 4.392608, 8.69037], [1.162597, 2.677175, 7.46274], [1.15847, 6.196253, 7.495707], [2.391811, 4.456599, 6.284983], [2.387667, 8.039883, 6.282132], [1.14988, 6.176112, 5.059882], [1.144252, 2.647641, 5.138935], [2.460731, 6.698949, 14.524615], [4.870761, 10.202233, 14.258108], [3.644344, 8.525269, 15.626897], [2.435433, 4.383679, 15.510794], [4.870818, 10.321731, 16.743312], [3.646448, 6.229674, 16.594689], [2.406235, 4.558676, 17.895675], [2.407465, 8.033073, 17.711773], [4.857075, 2.963303, 0.696588], [4.853692, 6.453662, 0.514379], [3.621423, 4.782501, 1.808809], [2.384718, 0.683328, 1.656129], [4.856512, 6.600969, 2.938906], [3.619947, 2.500032, 2.754052], [2.384452, 0.80999, 4.112884], [4.854138, 4.346277, 3.885745], [-1.317829, 8.343772, 13.203041], [3.724599, 4.836404, 13.300909], [2.441544, 2.83441, 12.017206], [2.452838, 6.607187, 12.010993], [3.633096, 4.79923, 10.841311], [3.64162, 8.35202, 10.856918], [4.859156, 6.60133, 9.627079], [3.627264, 2.592327, 9.869398], [3.632991, 8.410397, 8.443578], [2.404853, 4.395679, 8.692911], [3.639452, 2.670536, 7.462198], [3.631691, 6.203469, 7.488884], [4.859971, 4.454704, 6.292275], [4.860102, 8.041699, 6.277982], [3.62172, 6.175356, 5.059613], [3.616221, 2.647259, 5.140256], [4.8732, 6.687611, 14.502233], [-0.064348, 10.059811, 14.339045], [-1.318484, 8.510924, 15.638001], [4.873642, 4.407505, 15.459246], [-0.065106, 10.306202, 16.773487], [-1.309783, 6.219509, 16.597149], [4.87464, 4.553414, 17.891322], [4.872778, 8.039659, 17.715108], [-0.089282, 2.968022, 0.69394], [-0.092124, 6.447487, 0.516806], [6.089922, 4.783079, 1.809113], [4.855224, 0.685554, 1.657895], [-0.085538, 6.601414, 2.943126], [6.091213, 2.500478, 2.754255], [4.855557, 0.808766, 4.112102], [-0.086468, 4.346194, 3.881861], [1.178074, 8.301581, 13.227422], [6.022116, 4.843202, 13.299449], [4.869855, 2.963901, 12.047526], [4.863831, 6.568533, 12.04481], [6.095679, 4.808017, 10.838539], [-1.322984, 8.312158, 10.828933], [-0.082833, 6.618995, 9.588346], [6.099913, 2.604659, 9.861749], [-1.3145, 8.411851, 8.430993], [4.865632, 4.390514, 8.69788], [6.101286, 2.67138, 7.456915], [6.095189, 6.199178, 7.490431], [-0.084375, 4.457444, 6.28509], [-0.081213, 8.0404, 6.28275], [6.091685, 6.175783, 5.059702], [6.087757, 2.648589, 5.13743]]}}, {"cell": "(10-13) twin boundary with one Hg", "site": "in place of one Co, 0.1 Å from site 1, with like sites only 2.33 Å apart, 11 neighbours at 2.49–2.61 Å and the next at 3.32", "energy_from_the_grain_eV": -0.077, "dft_version": "0.2.0", "k_mesh": [5, 4, 2], "energy_eV": -501318.46851328213, "stress_GPa": [[-0.734, -0.0495, 0.0176], [-0.0495, -2.6644, 0.2439], [0.0176, 0.2439, -3.2834]], "total_site_moment_bohr_magnetons": 180.33, "start_made_by": "relaxation in the learned potential PET-OMat", "start_angstrom": {"symbols": ["Co", "Co", "Co", "Co", "Co", "Co", "Co", "Co", "Co", "Co", "Co", "Co", "Co", "Co", "Co", "Co", "Co", "Co", "Co", "Co", "Co", "Co", "Co", "Co", "Co", "Co", "Co", "Co", "Co", "Co", "Co", "Co", "Co", "Co", "Co", "Co", "Co", "Co", "Co", "Co", "Co", "Co", "Co", "Co", "Co", "Co", "Co", "Co", "Co", "Co", "Co", "Co", "Co", "Co", "Co", "Co", "Co", "Co", "Co", "Co", "Co", "Co", "Co", "Hg", "Co", "Co", "Co", "Co", "Co", "Co", "Co", "Co", "Co", "Co", "Co", "Co", "Co", "Co", "Co", "Co", "Co", "Co", "Co", "Co", "Co", "Co", "Co", "Co", "Co", "Co", "Co", "Co", "Co", "Co", "Co", "Co"], "cell": [[7.4136, 0.0, 0.0], [-1.2356, 7.573413, 0.0], [-1.215007, 3.408036, 18.323157]], "positions": [[-0.066264, 6.661162, 14.479792], [2.403853, 10.198788, 14.248239], [1.168843, 8.501319, 15.611463], [-0.067851, 4.403605, 15.415956], [2.405026, 10.309745, 16.715705], [1.168754, 6.217399, 16.545698], [-0.067725, 4.543918, 17.853307], [-0.068013, 8.035079, 17.659741], [2.379528, 2.95186, 0.653282], [2.383846, 6.44122, 0.464988], [1.146005, 4.769364, 1.770085], [-0.086315, 0.686502, 1.610651], [2.383696, 6.57988, 2.907849], [1.150753, 2.49443, 2.726608], [-0.08406, 0.782877, 4.086039], [2.353451, 4.388545, 3.828874], [3.642738, 8.365294, 13.21951], [1.164934, 4.839805, 13.306869], [-0.073455, 2.971992, 12.075188], [-0.07433, 6.559934, 12.068977], [1.15272, 4.819918, 10.867684], [1.145548, 8.337667, 10.8968], [2.391255, 6.640055, 9.665076], [1.157173, 2.60131, 9.908476], [1.15307, 8.410418, 8.474519], [-0.081705, 4.378623, 8.726283], [1.171773, 2.680708, 7.477138], [1.134311, 6.186587, 7.543057], [2.345646, 4.514841, 6.36546], [2.39205, 7.876876, 6.357596], [1.142077, 6.151186, 5.052342], [1.05216, 2.642882, 5.130829], [2.405157, 6.659641, 14.480916], [4.876341, 10.198375, 14.24669], [3.63934, 8.50079, 15.611659], [2.402989, 4.402119, 15.416193], [4.875852, 10.30869, 16.713361], [3.640561, 6.216494, 16.545679], [2.405216, 4.544759, 17.852925], [2.404772, 8.032359, 17.662462], [4.861676, 2.951043, 0.652777], [4.857773, 6.441127, 0.465885], [3.621871, 4.767853, 1.773604], [2.38166, 0.673832, 1.599858], [4.866277, 6.578899, 2.907825], [3.62135, 2.487831, 2.648829], [2.331464, 0.718168, 4.038233], [4.890881, 4.39071, 3.82954], [-1.29951, 8.366984, 13.211408], [3.637615, 4.839939, 13.308753], [2.391715, 2.979896, 12.0923], [2.395949, 6.559314, 12.070724], [3.631554, 4.831412, 10.874666], [3.6297, 8.340342, 10.901539], [4.865864, 6.639151, 9.661701], [3.629002, 2.601608, 9.978049], [3.63131, 8.41099, 8.472903], [2.377756, 4.418656, 8.770707], [3.629876, 2.728764, 7.696212], [3.637338, 6.181024, 7.549237], [4.909415, 4.51434, 6.363465], [4.852095, 8.031103, 6.286043], [3.627286, 6.128701, 5.057775], [3.621361, 2.566699, 5.227574], [4.877502, 6.660509, 14.480642], [-0.069092, 10.198403, 14.246995], [-1.302224, 8.501037, 15.607766], [4.87545, 4.403231, 15.416048], [-0.066992, 10.309808, 16.715053], [-1.30183, 6.218592, 16.549002], [4.879043, 4.54293, 17.853964], [4.87675, 8.034332, 17.657783], [-0.086361, 2.952922, 0.663437], [-0.089883, 6.443207, 0.464574], [6.094506, 4.760374, 1.765425], [4.858497, 0.672809, 1.59977], [-0.092214, 6.578175, 2.903338], [6.088176, 2.490135, 2.728348], [4.909634, 0.706821, 4.045818], [-0.08919, 4.363095, 3.849636], [1.172392, 8.366444, 13.217716], [6.110143, 4.839616, 13.307012], [4.875019, 2.98003, 12.092764], [4.872958, 6.559649, 12.0704], [6.107099, 4.819544, 10.868154], [-1.314098, 8.342036, 10.884789], [-0.083309, 6.619784, 9.658531], [6.100182, 2.599275, 9.90847], [-1.314267, 8.428326, 8.463144], [4.884852, 4.416868, 8.768628], [6.08562, 2.674759, 7.474137], [6.108349, 6.215323, 7.524373], [-0.086582, 4.458026, 6.304298], [-0.075143, 8.045514, 6.286738], [6.099372, 6.177985, 5.0591], [6.189396, 2.636013, 5.13086]]}, "relaxed_by_dft_angstrom": {"symbols": ["Co", "Co", "Co", "Co", "Co", "Co", "Co", "Co", "Co", "Co", "Co", "Co", "Co", "Co", "Co", "Co", "Co", "Co", "Co", "Co", "Co", "Co", "Co", "Co", "Co", "Co", "Co", "Co", "Co", "Co", "Co", "Co", "Co", "Co", "Co", "Co", "Co", "Co", "Co", "Co", "Co", "Co", "Co", "Co", "Co", "Co", "Co", "Co", "Co", "Co", "Co", "Co", "Co", "Co", "Co", "Co", "Co", "Co", "Co", "Co", "Co", "Co", "Co", "Hg", "Co", "Co", "Co", "Co", "Co", "Co", "Co", "Co", "Co", "Co", "Co", "Co", "Co", "Co", "Co", "Co", "Co", "Co", "Co", "Co", "Co", "Co", "Co", "Co", "Co", "Co", "Co", "Co", "Co", "Co", "Co", "Co"], "cell": [[7.4136, 0.0, 0.0], [-1.2356, 7.573413, 0.0], [-1.215007, 3.408036, 18.323157]], "positions": [[-0.066223, 6.654427, 14.479874], [2.404133, 10.193258, 14.246054], [1.168119, 8.493199, 15.61134], [-0.067492, 4.400303, 15.415255], [2.405217, 10.29745, 16.727142], [1.168104, 6.212478, 16.544852], [-0.067278, 4.533269, 17.861421], [-0.067376, 8.034562, 17.657647], [2.378631, 2.940706, 0.664019], [2.381003, 6.440772, 0.461579], [1.14862, 4.754537, 1.783783], [-0.088399, 0.680251, 1.619259], [2.386396, 6.563778, 2.920199], [1.143779, 2.491441, 2.721745], [-0.085313, 0.773255, 4.089849], [2.355822, 4.382365, 3.835243], [3.642987, 8.358704, 13.220298], [1.165534, 4.832924, 13.303664], [-0.07269, 2.96441, 12.075708], [-0.074521, 6.558965, 12.068607], [1.15472, 4.813786, 10.871886], [1.143362, 8.338164, 10.892164], [2.394773, 6.640127, 9.65661], [1.157028, 2.608011, 9.907872], [1.158051, 8.428941, 8.470178], [-0.082631, 4.387341, 8.726064], [1.16509, 2.687526, 7.468849], [1.133461, 6.20509, 7.541477], [2.345512, 4.522119, 6.354396], [2.392734, 7.846753, 6.32836], [1.13506, 6.170662, 5.048855], [1.048618, 2.653654, 5.131601], [2.405406, 6.648612, 14.483536], [4.877099, 10.192766, 14.24645], [3.640116, 8.493276, 15.611267], [2.403293, 4.396596, 15.413501], [4.87657, 10.30445, 16.71329], [3.639611, 6.213433, 16.543141], [2.405774, 4.538927, 17.856113], [2.404271, 8.028828, 17.659495], [4.86209, 2.938749, 0.663525], [4.85983, 6.441321, 0.461364], [3.620359, 4.765632, 1.771104], [2.380795, 0.664793, 1.60441], [4.867862, 6.56228, 2.91944], [3.621485, 2.489136, 2.647625], [2.346847, 0.733986, 4.051905], [4.885916, 4.384628, 3.835646], [-1.299024, 8.361723, 13.210251], [3.638823, 4.830753, 13.306109], [2.39306, 2.976658, 12.097486], [2.395413, 6.557606, 12.066313], [3.630442, 4.828609, 10.87297], [3.629136, 8.339719, 10.89667], [4.860476, 6.641091, 9.657085], [3.627827, 2.605304, 9.987288], [3.631219, 8.432012, 8.467949], [2.375652, 4.427252, 8.764763], [3.633355, 2.766956, 7.709606], [3.637101, 6.19776, 7.548274], [4.906657, 4.515191, 6.350901], [4.857864, 8.039944, 6.285311], [3.629598, 6.162558, 5.050403], [3.618521, 2.58404, 5.230811], [4.877019, 6.651915, 14.480433], [-0.069396, 10.192131, 14.246566], [-1.302727, 8.491902, 15.609063], [4.873944, 4.399281, 15.412949], [-0.066989, 10.303953, 16.715311], [-1.302134, 6.213374, 16.546299], [4.877924, 4.537229, 17.85618], [4.875813, 8.033816, 17.655426], [-0.08541, 2.947868, 0.653823], [-0.089492, 6.438309, 0.466175], [6.093031, 4.748218, 1.779364], [4.860867, 0.664742, 1.597943], [-0.097303, 6.573288, 2.899837], [6.095097, 2.490531, 2.721653], [4.893192, 0.732392, 4.051309], [-0.089974, 4.370834, 3.855846], [1.173796, 8.359916, 13.217601], [6.112109, 4.833307, 13.303149], [4.877218, 2.97746, 12.097434], [4.874649, 6.55658, 12.067428], [6.106103, 4.813291, 10.871787], [-1.3158, 8.342691, 10.881745], [-0.079597, 6.625334, 9.658442], [6.098138, 2.604472, 9.90712], [-1.310896, 8.429249, 8.463724], [4.887938, 4.42656, 8.763639], [6.101333, 2.679432, 7.462828], [6.107819, 6.224972, 7.526769], [-0.084484, 4.478884, 6.313794], [-0.081167, 8.057115, 6.285115], [6.098559, 6.194641, 5.063666], [6.187299, 2.649468, 5.128014]]}}, {"cell": "clean Σ7(0001) twist boundary", "dft_version": "0.2.0", "k_mesh": [5, 5, 2], "energy_eV": -431046.17620130535, "stress_GPa": [[-1.3442, -0.006, 0.0108], [-0.006, -1.329, -0.0313], [0.0108, -0.0313, -3.2466]], "total_site_moment_bohr_magnetons": 160.09, "start_made_by": "relaxation in the learned potential PET-OMat", "start_angstrom": {"symbols": ["Co", "Co", "Co", "Co", "Co", "Co", "Co", "Co", "Co", "Co", "Co", "Co", "Co", "Co", "Co", "Co", "Co", "Co", "Co", "Co", "Co", "Co", "Co", "Co", "Co", "Co", "Co", "Co", "Co", "Co", "Co", "Co", "Co", "Co", "Co", "Co", "Co", "Co", "Co", "Co", "Co", "Co", "Co", "Co", "Co", "Co", "Co", "Co", "Co", "Co", "Co", "Co", "Co", "Co", "Co", "Co", "Co", "Co", "Co", "Co", "Co", "Co", "Co", "Co", "Co", "Co", "Co", "Co", "Co", "Co", "Co", "Co", "Co", "Co", "Co", "Co", "Co", "Co", "Co", "Co", "Co", "Co", "Co", "Co"], "cell": [[6.178, 2.140122, 0.0], [1.2356, 6.420366, 0.0], [1.2356, -3.56687, 24.167073]], "positions": [[3.109958, 3.232717, 21.205928], [8.099019, 4.728176, 19.216501], [3.102737, -1.06841, 21.168282], [1.842533, -1.735277, 19.167559], [4.30839, 1.082923, 21.205928], [3.066512, 0.329176, 19.167559], [5.570951, 3.195693, 21.205928], [4.329766, 2.503778, 19.193029], [5.565366, -1.063092, 21.180393], [5.607125, 4.547676, 19.216501], [6.792076, 1.072266, 21.168282], [5.461155, 0.375604, 19.216501], [8.036886, 3.227232, 21.168282], [6.844653, 2.497068, 19.167559], [0.62075, 0.366037, 1.018913], [8.038783, 4.641519, 23.182431], [1.853599, 2.504658, 1.017459], [1.856845, -1.771724, 23.183884], [3.093213, 4.64079, 1.018913], [3.09092, 0.359794, 23.183884], [4.332936, 6.784751, 1.018913], [4.329766, 2.503778, 23.198662], [4.329766, 2.503778, 1.002681], [4.326596, -1.777195, 23.182431], [5.568612, 4.647761, 1.017459], [5.56632, 0.366766, 23.182431], [6.802687, 6.77928, 1.017459], [6.805933, 2.502897, 23.183884], [0.560513, 0.27938, 4.984842], [5.549575, 1.774838, 2.995415], [1.814879, 2.510487, 5.033784], [0.622646, 1.780323, 3.033061], [3.198378, 4.631952, 4.984842], [1.867456, 3.935289, 3.033061], [3.052408, 0.459879, 4.984842], [3.094166, 6.070648, 3.02095], [4.329766, 2.503778, 5.008314], [3.088582, 1.811862, 2.995415], [5.593021, 4.678379, 5.033784], [4.351142, 3.924633, 2.995415], [6.816999, 6.742833, 5.033784], [5.556796, 6.075965, 3.033061], [1.35106, -1.677017, 15.078952], [6.196111, 0.234161, 17.068379], [4.862754, 3.838095, 15.116598], [3.460077, 3.582513, 17.117321], [7.140845, 2.893567, 15.078952], [5.698824, 2.717583, 17.117321], [3.261794, -0.125582, 15.078952], [1.858566, -0.349718, 17.091851], [6.800966, 5.357274, 15.104486], [4.126539, -1.165478, 17.068379], [2.90772, 2.2982, 15.116598], [7.609048, 4.162406, 17.068379], [5.218825, 1.375039, 15.116598], [3.830398, 1.211237, 17.117321], [2.564355, 4.742569, 11.098894], [6.095178, 0.264987, 13.102449], [4.855951, 3.824851, 11.100347], [3.448776, 3.620003, 13.100996], [7.151322, 2.913273, 11.098894], [5.736941, 2.708625, 13.100996], [3.273622, -0.144509, 11.098894], [1.858566, -0.349718, 13.086218], [6.800966, 5.357274, 11.115126], [5.38591, 5.152064, 13.102449], [2.922591, 2.298931, 11.100347], [1.508211, 2.094282, 13.102449], [5.210756, 1.387552, 11.100347], [3.803581, 1.182705, 13.100996], [2.463421, 4.773394, 7.132964], [7.308473, 6.684573, 9.122391], [4.829134, 3.796319, 7.084023], [3.440708, 3.632517, 9.084745], [1.050484, 0.84515, 7.132964], [5.751812, 2.709356, 9.084745], [4.532993, 6.173033, 7.132964], [1.858566, -0.349718, 9.096857], [6.800966, 5.357274, 7.109492], [5.397738, 5.133138, 9.122391], [2.960709, 2.289972, 7.084023], [1.518688, 2.113989, 9.122391], [5.199456, 1.425042, 7.084023], [3.796779, 1.169461, 9.084745]]}, "relaxed_by_dft_angstrom": {"symbols": ["Co", "Co", "Co", "Co", "Co", "Co", "Co", "Co", "Co", "Co", "Co", "Co", "Co", "Co", "Co", "Co", "Co", "Co", "Co", "Co", "Co", "Co", "Co", "Co", "Co", "Co", "Co", "Co", "Co", "Co", "Co", "Co", "Co", "Co", "Co", "Co", "Co", "Co", "Co", "Co", "Co", "Co", "Co", "Co", "Co", "Co", "Co", "Co", "Co", "Co", "Co", "Co", "Co", "Co", "Co", "Co", "Co", "Co", "Co", "Co", "Co", "Co", "Co", "Co", "Co", "Co", "Co", "Co", "Co", "Co", "Co", "Co", "Co", "Co", "Co", "Co", "Co", "Co", "Co", "Co", "Co", "Co", "Co", "Co"], "cell": [[6.178, 2.140122, 0.0], [1.2356, 6.420366, 0.0], [1.2356, -3.56687, 24.167073]], "positions": [[3.113488, 3.237392, 21.178122], [8.104955, 4.732617, 19.207993], [3.109112, -1.064983, 21.14821], [1.845696, -1.74068, 19.164713], [4.302576, 1.083643, 21.178122], [3.06961, 0.334617, 19.164713], [5.573234, 3.190298, 21.178122], [4.329766, 2.503778, 19.206269], [5.565366, -1.063092, 21.175832], [5.608003, 4.540315, 19.207993], [6.791856, 1.065032, 21.14821], [5.454341, 0.378523, 19.207993], [8.030731, 3.231041, 21.14821], [6.838393, 2.497031, 19.164713], [0.619379, 0.366729, 1.002921], [8.040153, 4.640826, 23.198422], [1.853692, 2.502887, 0.995248], [1.855358, -1.77269, 23.206095], [3.093298, 4.639257, 1.002921], [3.0925, 0.358989, 23.206095], [4.334221, 6.785591, 1.002921], [4.329766, 2.503778, 23.218346], [4.329766, 2.503778, 0.982997], [4.325311, -1.778036, 23.198422], [5.567032, 4.648567, 0.995248], [5.566234, 0.368299, 23.198422], [6.804175, 6.780246, 0.995248], [6.805841, 2.504668, 23.206095], [0.554578, 0.274939, 4.99335], [5.546044, 1.770163, 3.023222], [1.821139, 2.510525, 5.03663], [0.628802, 1.776515, 3.053133], [3.205192, 4.629032, 4.99335], [1.867677, 3.942524, 3.053133], [3.051529, 0.467241, 4.99335], [3.094166, 6.070648, 3.025511], [4.329766, 2.503778, 4.995074], [3.086298, 1.817257, 3.023222], [5.589923, 4.672939, 5.03663], [4.356956, 3.923913, 3.023222], [6.813837, 6.748235, 5.03663], [5.55042, 6.072539, 3.053133], [1.356725, -1.678507, 15.106758], [6.203522, 0.234343, 17.076887], [4.869883, 3.839346, 15.13667], [3.459219, 3.588715, 17.120167], [7.136722, 2.889405, 15.106758], [5.704623, 2.715225, 17.120167], [3.260251, -0.119931, 15.106758], [1.858566, -0.349718, 17.078611], [6.800966, 5.357274, 15.109048], [4.122676, -1.15915, 17.076887], [2.903072, 2.303748, 15.13667], [7.6055, 4.155896, 17.076887], [5.216344, 1.368239, 15.13667], [3.825457, 1.207394, 17.120167], [2.563706, 4.741177, 11.114885], [6.095826, 0.266379, 13.086458], [4.854928, 3.8263, 11.122559], [3.44701, 3.619842, 13.078785], [7.15044, 2.914531, 11.114885], [5.737685, 2.710235, 13.078785], [3.275152, -0.144374, 11.114885], [1.858566, -0.349718, 13.066533], [6.800966, 5.357274, 11.13481], [5.384381, 5.15193, 13.086458], [2.921848, 2.29732, 11.122559], [1.509092, 2.093025, 13.086458], [5.212523, 1.387713, 11.122559], [3.804604, 1.181256, 13.078785], [2.45601, 4.773212, 7.124457], [7.302807, 6.686062, 9.094585], [4.834076, 3.800162, 7.081176], [3.443188, 3.639317, 9.064674], [1.054032, 0.851659, 7.124457], [5.756461, 2.703808, 9.064674], [4.536856, 6.166706, 7.124457], [1.858566, -0.349718, 9.092295], [6.800966, 5.357274, 7.122733], [5.399281, 5.127486, 9.094585], [2.95491, 2.292331, 7.081176], [1.52281, 2.118151, 9.094585], [5.200313, 1.418841, 7.081176], [3.78965, 1.168209, 9.064674]]}}, {"cell": "Σ7(0001) twist boundary with one Hg", "site": "in place of one Co, 0.4 Å from site 1, with like sites only 2.26 Å apart, 10 neighbours at 2.44–2.62 Å and the next at 3.16", "energy_from_the_grain_eV": -0.121, "dft_version": "0.2.0", "k_mesh": [5, 5, 2], "energy_eV": -439740.57810234703, "stress_GPa": [[-3.3212, 0.0017, 0.0286], [0.0017, -3.3149, -0.0051], [0.0286, -0.0051, -5.5767]], "total_site_moment_bohr_magnetons": 157.3, "start_made_by": "relaxation in the learned potential PET-OMat", "start_angstrom": {"symbols": ["Co", "Co", "Co", "Co", "Co", "Co", "Co", "Co", "Co", "Co", "Co", "Co", "Co", "Co", "Co", "Co", "Co", "Co", "Co", "Co", "Co", "Co", "Co", "Co", "Co", "Co", "Co", "Co", "Hg", "Co", "Co", "Co", "Co", "Co", "Co", "Co", "Co", "Co", "Co", "Co", "Co", "Co", "Co", "Co", "Co", "Co", "Co", "Co", "Co", "Co", "Co", "Co", "Co", "Co", "Co", "Co", "Co", "Co", "Co", "Co", "Co", "Co", "Co", "Co", "Co", "Co", "Co", "Co", "Co", "Co", "Co", "Co", "Co", "Co", "Co", "Co", "Co", "Co", "Co", "Co", "Co", "Co", "Co", "Co"], "cell": [[6.178, 2.140122, 0.0], [1.2356, 6.420366, 0.0], [1.2356, -3.56687, 24.167073]], "positions": [[3.276505, 3.426429, 21.159791], [8.238452, 4.888273, 19.163734], [3.292512, -0.875653, 21.150772], [2.062565, -1.609775, 19.169398], [4.478348, 1.281252, 21.143038], [3.205745, 0.490801, 19.208449], [5.739961, 3.402387, 21.133555], [4.469409, 2.705562, 19.185483], [5.755427, -0.836796, 21.166286], [5.852011, 4.821688, 19.202785], [6.994904, 1.275757, 21.141289], [5.700727, 0.673533, 19.202785], [8.200366, 3.438177, 21.141289], [6.973511, 2.70834, 19.15959], [0.800403, 0.568951, 0.963679], [8.216658, 4.846036, 23.176679], [2.039389, 2.713763, 0.948817], [2.034396, -1.571867, 23.182898], [3.278293, 4.84173, 0.955036], [3.271037, 0.56658, 23.170821], [4.517551, 6.994061, 0.957155], [4.510153, 2.709193, 23.180371], [4.50142, 2.706469, 0.951344], [4.509804, -1.575312, 23.164602], [5.734769, 4.853671, 0.950936], [5.74509, 0.573274, 23.164602], [6.981396, 6.980632, 0.950936], [6.979681, 2.710151, 23.171668], [0.795839, 0.563817, 5.064205], [5.699156, 1.962366, 2.940514], [2.049368, 2.826506, 5.00095], [0.804456, 2.04111, 2.93278], [3.379188, 4.781578, 5.006615], [2.055877, 4.164684, 2.991698], [3.382327, 0.622537, 5.018887], [3.317937, 6.253304, 2.917266], [4.403445, 2.654303, 4.984866], [3.242222, 2.005074, 2.999432], [5.645333, 4.915065, 5.013222], [4.524577, 4.107417, 2.999432], [6.962123, 6.875105, 5.013222], [5.737797, 6.271824, 3.000045], [1.17332, -1.870833, 15.15611], [5.962908, -0.044509, 17.087079], [4.69294, 3.611574, 15.148377], [3.27212, 3.427959, 17.128854], [6.975652, 2.704219, 15.126523], [5.609243, 2.484815, 17.11882], [3.092488, -0.318658, 15.146342], [1.681508, -0.513077, 17.102736], [6.606632, 5.139818, 15.123095], [3.868221, -1.44207, 17.087079], [2.725212, 2.10947, 15.148377], [7.472823, 4.00441, 17.124485], [5.058178, 1.162711, 15.138609], [3.693197, 1.053902, 17.081414], [2.380595, 4.523169, 11.162753], [5.924592, 0.057194, 13.12484], [4.672876, 3.644062, 11.168974], [3.271209, 3.421594, 13.116563], [6.978892, 2.709638, 11.170278], [5.564872, 2.508458, 13.103887], [3.107111, -0.345714, 11.169797], [1.68413, -0.556961, 13.106414], [6.619512, 5.16059, 11.17349], [5.20896, 4.948912, 13.12484], [2.763039, 2.09648, 11.168974], [1.335947, 1.893754, 13.110107], [5.037995, 1.170441, 11.176018], [3.627912, 0.978724, 13.11862], [2.341632, 4.53409, 7.104228], [7.137502, 6.502166, 9.103338], [4.703354, 3.669486, 7.109892], [3.275455, 3.428556, 9.081059], [0.805323, 0.574768, 7.466217], [5.51877, 2.496872, 9.188677], [4.317741, 6.006324, 7.111222], [1.712968, -0.598055, 9.20419], [6.686739, 5.167878, 7.132971], [5.241446, 4.945322, 9.103338], [2.765672, 2.067712, 7.109892], [1.360357, 1.944696, 9.180943], [4.997159, 1.218652, 7.116886], [3.606722, 0.952483, 9.111072]]}, "relaxed_by_dft_angstrom": {"symbols": ["Co", "Co", "Co", "Co", "Co", "Co", "Co", "Co", "Co", "Co", "Co", "Co", "Co", "Co", "Co", "Co", "Co", "Co", "Co", "Co", "Co", "Co", "Co", "Co", "Co", "Co", "Co", "Co", "Hg", "Co", "Co", "Co", "Co", "Co", "Co", "Co", "Co", "Co", "Co", "Co", "Co", "Co", "Co", "Co", "Co", "Co", "Co", "Co", "Co", "Co", "Co", "Co", "Co", "Co", "Co", "Co", "Co", "Co", "Co", "Co", "Co", "Co", "Co", "Co", "Co", "Co", "Co", "Co", "Co", "Co", "Co", "Co", "Co", "Co", "Co", "Co", "Co", "Co", "Co", "Co", "Co", "Co", "Co", "Co"], "cell": [[6.178, 2.140122, 0.0], [1.2356, 6.420366, 0.0], [1.2356, -3.56687, 24.167073]], "positions": [[3.270565, 3.419875, 21.170202], [8.241295, 4.882752, 19.161673], [3.288398, -0.880123, 21.170695], [2.05175, -1.615691, 19.158571], [4.481322, 1.273114, 21.172656], [3.201417, 0.474825, 19.20693], [5.729938, 3.400729, 21.156055], [4.460506, 2.710843, 19.16263], [5.749089, -0.837142, 21.170403], [5.855213, 4.828927, 19.206664], [6.999451, 1.278319, 21.154289], [5.697742, 0.671479, 19.209153], [8.203466, 3.438391, 21.154586], [6.979065, 2.705263, 19.182332], [0.799416, 0.566194, 0.96602], [8.213904, 4.840184, 23.171929], [2.037094, 2.70452, 0.974098], [2.030032, -1.573326, 23.171816], [3.268379, 4.84522, 0.973659], [3.266749, 0.562387, 23.155595], [4.511796, 6.989767, 0.98151], [4.509426, 2.708707, 23.171892], [4.506983, 2.708222, 0.973773], [4.509544, -1.576369, 23.15555], [5.736474, 4.848808, 0.981465], [5.741017, 0.569139, 23.155534], [6.977782, 6.979841, 0.98203], [6.977141, 2.704988, 23.171844], [0.803993, 0.568861, 5.109938], [5.715827, 1.975547, 2.934488], [2.036176, 2.825596, 4.994549], [0.798507, 2.027196, 2.934485], [3.375637, 4.791799, 4.993964], [2.056107, 4.152007, 2.972024], [3.372865, 0.606027, 4.999868], [3.300891, 6.258092, 2.934103], [4.409885, 2.649687, 4.99165], [3.245014, 2.000878, 2.972573], [5.664771, 4.915352, 4.998056], [4.51317, 4.107452, 2.972304], [6.963957, 6.885973, 4.996252], [5.742411, 6.273754, 2.990555], [1.173493, -1.860023, 15.144467], [5.954512, -0.045523, 17.087906], [4.69206, 3.60697, 15.146316], [3.275871, 3.423007, 17.112351], [6.981606, 2.711253, 15.1221], [5.613164, 2.495447, 17.130894], [3.099512, -0.3194, 15.128224], [1.675279, -0.505034, 17.126935], [6.606582, 5.144539, 15.130494], [3.873003, -1.439068, 17.085515], [2.725443, 2.106144, 15.145788], [7.477643, 4.002866, 17.127201], [5.063831, 1.168869, 15.130644], [3.705683, 1.057706, 17.087728], [2.376852, 4.520802, 11.154783], [5.924716, 0.059888, 13.134345], [4.674334, 3.65311, 11.154083], [3.275538, 3.424666, 13.126841], [6.981681, 2.711001, 11.15553], [5.562286, 2.513076, 13.103995], [3.106487, -0.329192, 11.165902], [1.685065, -0.559252, 13.103972], [6.609685, 5.15505, 11.165928], [5.214129, 4.952383, 13.134352], [2.773991, 2.098088, 11.154425], [1.342496, 1.899334, 13.104012], [5.05098, 1.166678, 11.165151], [3.629094, 0.981528, 13.134279], [2.350998, 4.540865, 7.07905], [7.14163, 6.51996, 9.096322], [4.703795, 3.659845, 7.080374], [3.273827, 3.423126, 9.04434], [0.802164, 0.568115, 7.551925], [5.489214, 2.498401, 9.218661], [4.317969, 6.015076, 7.089856], [1.730946, -0.615725, 9.218541], [6.682223, 5.170247, 7.090281], [5.256933, 4.945839, 9.097048], [2.763185, 2.063275, 7.082686], [1.364508, 1.966476, 9.21998], [4.996064, 1.220452, 7.089018], [3.600417, 0.944088, 9.097695]]}}, {"cell": "Σ7(0001) twist boundary with one Hg", "site": "in place of one Co, 0.0 Å from site 4, with like sites only 2.50 Å apart, 12 neighbours at 2.53–2.61 Å and the next at 3.38", "energy_from_the_grain_eV": 0.116, "dft_version": "0.2.0", "k_mesh": [5, 5, 2], "energy_eV": -439740.35085752944, "stress_GPa": [[-3.8099, 0.0191, 0.0818], [0.0191, -3.8652, -0.1395], [0.0818, -0.1395, -5.3068]], "total_site_moment_bohr_magnetons": 157.55, "start_made_by": "relaxation in the learned potential PET-OMat", "start_angstrom": {"symbols": ["Co", "Co", "Co", "Co", "Co", "Co", "Co", "Co", "Co", "Co", "Co", "Co", "Co", "Co", "Co", "Co", "Co", "Co", "Co", "Co", "Co", "Co", "Co", "Co", "Co", "Co", "Co", "Co", "Co", "Co", "Co", "Co", "Co", "Co", "Co", "Co", "Co", "Co", "Co", "Co", "Co", "Co", "Co", "Co", "Hg", "Co", "Co", "Co", "Co", "Co", "Co", "Co", "Co", "Co", "Co", "Co", "Co", "Co", "Co", "Co", "Co", "Co", "Co", "Co", "Co", "Co", "Co", "Co", "Co", "Co", "Co", "Co", "Co", "Co", "Co", "Co", "Co", "Co", "Co", "Co", "Co", "Co", "Co", "Co"], "cell": [[6.178, 2.140122, 0.0], [1.2356, 6.420366, 0.0], [1.2356, -3.56687, 24.167073]], "positions": [[3.110833, 3.238258, 21.213262], [8.095076, 4.730089, 19.227734], [3.108514, -1.059056, 21.193509], [1.841325, -1.729285, 19.232031], [4.306029, 1.07922, 21.213374], [3.076419, 0.339317, 19.200096], [5.57459, 3.189274, 21.228524], [4.321648, 2.498398, 19.268781], [5.570234, -1.058132, 21.206629], [5.599357, 4.532345, 19.280133], [6.78863, 1.066412, 21.196477], [5.460321, 0.388499, 19.229577], [8.039762, 3.239517, 21.19453], [6.861932, 2.498256, 19.239643], [0.619778, 0.36839, 1.020114], [8.039132, 4.64437, 23.227476], [1.854009, 2.504907, 1.012535], [1.856701, -1.772458, 23.234666], [3.094509, 4.641358, 1.021091], [3.093932, 0.361661, 23.237146], [4.334404, 6.787804, 1.019273], [4.328341, 2.503938, 23.246238], [4.330359, 2.505681, 1.000746], [4.327139, -1.775451, 23.226861], [5.568112, 4.65046, 1.012513], [5.565669, 0.369431, 23.229032], [6.805155, 6.782383, 1.013291], [6.808914, 2.506217, 23.237175], [0.552127, 0.273124, 4.989264], [5.545039, 1.770555, 3.028706], [1.820734, 2.511783, 5.03074], [0.628707, 1.776945, 3.05909], [3.20741, 4.628288, 4.987952], [1.867373, 3.943946, 3.059058], [3.047401, 0.470027, 4.988315], [3.093619, 6.071979, 3.031056], [4.330396, 2.504679, 4.989537], [3.086191, 1.819408, 3.028582], [5.590835, 4.674173, 5.030999], [4.357722, 3.924751, 3.028801], [6.812015, 6.748312, 5.031944], [5.549098, 6.07414, 3.058625], [1.279211, -1.644168, 15.086542], [6.208621, 0.226835, 17.090803], [4.871498, 3.832487, 15.171297], [3.390582, 3.562882, 17.263474], [7.213809, 2.837085, 15.099526], [5.735588, 2.633943, 17.273506], [3.269719, -0.045944, 15.1161], [1.875689, -0.366347, 17.107525], [6.868093, 5.40187, 15.095168], [4.173457, -1.072357, 17.223496], [2.829766, 2.26739, 15.138012], [7.583397, 4.136179, 17.086083], [5.222828, 1.289194, 15.133641], [3.809621, 1.227878, 17.136625], [2.566074, 4.751695, 11.07492], [6.096844, 0.269011, 13.041608], [4.861063, 3.828735, 11.085983], [3.403575, 3.617028, 12.975831], [7.163564, 2.912549, 11.078756], [5.771747, 2.675681, 12.976539], [3.281684, -0.134431, 11.079111], [1.879086, -0.35144, 13.040513], [6.815645, 5.357686, 11.094623], [5.406307, 5.196751, 12.984285], [2.921547, 2.29497, 11.086705], [1.50386, 2.084628, 13.060482], [5.211629, 1.384138, 11.083444], [3.80399, 1.195973, 13.057861], [2.461692, 4.776047, 7.107447], [7.307575, 6.688673, 9.064637], [4.841699, 3.800994, 7.068045], [3.447793, 3.641127, 9.039946], [1.064291, 0.854476, 7.104796], [5.764827, 2.706161, 9.039975], [4.546868, 6.167284, 7.104683], [1.86684, -0.34744, 9.060667], [6.807372, 5.359181, 7.106227], [5.405012, 5.131204, 9.068794], [2.96127, 2.296851, 7.063507], [1.527509, 2.119757, 9.06345], [5.207753, 1.42278, 7.06573], [3.794542, 1.172088, 9.032791]]}, "relaxed_by_dft_angstrom": {"symbols": ["Co", "Co", "Co", "Co", "Co", "Co", "Co", "Co", "Co", "Co", "Co", "Co", "Co", "Co", "Co", "Co", "Co", "Co", "Co", "Co", "Co", "Co", "Co", "Co", "Co", "Co", "Co", "Co", "Co", "Co", "Co", "Co", "Co", "Co", "Co", "Co", "Co", "Co", "Co", "Co", "Co", "Co", "Co", "Co", "Hg", "Co", "Co", "Co", "Co", "Co", "Co", "Co", "Co", "Co", "Co", "Co", "Co", "Co", "Co", "Co", "Co", "Co", "Co", "Co", "Co", "Co", "Co", "Co", "Co", "Co", "Co", "Co", "Co", "Co", "Co", "Co", "Co", "Co", "Co", "Co", "Co", "Co", "Co", "Co"], "cell": [[6.178, 2.140122, 0.0], [1.2356, 6.420366, 0.0], [1.2356, -3.56687, 24.167073]], "positions": [[3.104975, 3.242887, 21.218529], [8.082428, 4.746481, 19.241129], [3.097593, -1.052081, 21.187841], [1.826127, -1.726072, 19.222736], [4.29824, 1.083372, 21.214945], [3.06523, 0.353658, 19.187733], [5.567754, 3.200764, 21.232326], [4.315892, 2.513546, 19.265678], [5.562138, -1.051573, 21.201581], [5.588381, 4.546061, 19.272649], [6.781973, 1.075668, 21.194335], [5.455704, 0.406619, 19.232978], [8.03488, 3.243008, 21.19802], [6.854337, 2.515355, 19.237049], [0.616563, 0.369066, 1.021915], [8.033504, 4.64573, 23.221367], [1.850771, 2.505316, 1.015949], [1.853652, -1.768912, 23.227228], [3.092205, 4.640969, 1.023763], [3.089296, 0.362956, 23.231184], [4.331413, 6.788637, 1.020611], [4.324122, 2.504926, 23.240157], [4.326822, 2.505811, 1.004055], [4.321726, -1.773897, 23.21732], [5.565591, 4.650144, 1.01643], [5.562868, 0.372184, 23.22269], [6.802344, 6.782815, 1.016315], [6.804748, 2.507018, 23.231471], [0.550806, 0.26976, 4.989417], [5.544335, 1.770494, 3.024271], [1.819387, 2.511702, 5.031145], [0.627108, 1.776812, 3.055659], [3.209046, 4.628797, 4.990149], [1.865598, 3.942675, 3.055666], [3.044654, 0.470998, 4.9875], [3.092154, 6.070555, 3.027805], [4.329862, 2.503452, 4.992165], [3.085624, 1.817729, 3.023523], [5.590545, 4.67347, 5.033619], [4.35537, 3.923905, 3.024442], [6.81133, 6.746104, 5.034238], [5.548506, 6.072741, 3.054621], [1.289122, -1.666416, 15.092317], [6.213175, 0.209589, 17.107607], [4.875339, 3.823073, 15.124389], [3.436044, 3.571396, 17.238862], [7.217734, 2.827373, 15.10556], [5.734212, 2.625735, 17.24474], [3.288027, -0.053209, 15.102163], [1.886175, -0.374454, 17.11586], [6.855075, 5.395421, 15.095547], [4.174577, -1.089378, 17.184997], [2.827549, 2.279855, 15.13382], [7.588332, 4.129738, 17.111986], [5.242718, 1.298234, 15.130718], [3.812088, 1.220589, 17.133519], [2.569482, 4.748326, 11.077889], [6.104601, 0.264443, 13.063872], [4.864553, 3.824062, 11.070312], [3.409639, 3.613122, 13.002834], [7.166033, 2.912093, 11.07956], [5.777059, 2.668707, 13.000438], [3.282802, -0.140482, 11.081905], [1.880766, -0.353181, 13.057974], [6.818774, 5.353413, 11.093745], [5.413865, 5.195265, 13.006684], [2.928502, 2.291866, 11.085812], [1.51266, 2.079628, 13.070542], [5.214623, 1.38002, 11.084279], [3.807568, 1.193274, 13.071341], [2.460102, 4.77856, 7.109114], [7.309534, 6.686902, 9.070835], [4.840921, 3.80119, 7.071214], [3.447495, 3.638106, 9.046576], [1.066807, 0.856203, 7.103091], [5.766595, 2.704949, 9.046341], [4.548135, 6.167017, 7.103088], [1.867781, -0.350259, 9.061887], [6.808363, 5.35913, 7.105897], [5.404806, 5.132198, 9.076342], [2.962753, 2.296173, 7.061246], [1.526741, 2.118843, 9.068541], [5.208363, 1.424071, 7.065747], [3.797934, 1.172162, 9.036886]]}}, {"cell": "Σ7(0001) twist boundary with one Hg", "site": "in place of one Co, 0.1 Å from site 3, 12 neighbours at 2.51–2.60 Å and the next at 3.51", "energy_from_the_grain_eV": 0.185, "dft_version": "0.2.0", "k_mesh": [5, 5, 2], "energy_eV": -439740.27673799, "stress_GPa": [[-3.5984, -0.0064, 0.0089], [-0.0064, -3.5814, -0.0298], [0.0089, -0.0298, -5.4786]], "total_site_moment_bohr_magnetons": 157.18, "start_made_by": "relaxation in the learned potential PET-OMat", "start_angstrom": {"symbols": ["Co", "Co", "Co", "Co", "Co", "Co", "Co", "Co", "Co", "Co", "Co", "Co", "Co", "Co", "Co", "Co", "Co", "Co", "Co", "Co", "Co", "Co", "Co", "Co", "Co", "Co", "Co", "Co", "Co", "Co", "Co", "Co", "Co", "Co", "Co", "Co", "Hg", "Co", "Co", "Co", "Co", "Co", "Co", "Co", "Co", "Co", "Co", "Co", "Co", "Co", "Co", "Co", "Co", "Co", "Co", "Co", "Co", "Co", "Co", "Co", "Co", "Co", "Co", "Co", "Co", "Co", "Co", "Co", "Co", "Co", "Co", "Co", "Co", "Co", "Co", "Co", "Co", "Co", "Co", "Co", "Co", "Co", "Co", "Co"], "cell": [[6.178, 2.140122, 0.0], [1.2356, 6.420366, 0.0], [1.2356, -3.56687, 24.167073]], "positions": [[3.116075, 3.238401, 21.159521], [8.10878, 4.73639, 19.199943], [3.112153, -1.06497, 21.128038], [1.848512, -1.739108, 19.157849], [4.304526, 1.084565, 21.159521], [3.070958, 0.335456, 19.157849], [5.575578, 3.190712, 21.159521], [4.33206, 2.504559, 19.200124], [5.56766, -1.062311, 21.158138], [5.612121, 4.538275, 19.199943], [6.79311, 1.065551, 21.128038], [5.453278, 0.379136, 19.199943], [8.033317, 3.232854, 21.128038], [6.84111, 2.496965, 19.157849], [0.621708, 0.378807, 0.954239], [8.04273, 4.639556, 23.168047], [1.847289, 2.49995, 0.955246], [1.855607, -1.770223, 23.170281], [3.085791, 4.634421, 0.954239], [3.094357, 0.357158, 23.170281], [4.34628, 6.780694, 0.954239], [4.33206, 2.504559, 23.186169], [4.33206, 2.504559, 0.9396], [4.325686, -1.776474, 23.168047], [5.570453, 4.658739, 0.955246], [5.570163, 0.370352, 23.168047], [6.814038, 6.775356, 0.955246], [6.810615, 2.506378, 23.170281], [0.672982, 0.285924, 4.926679], [5.585139, 1.755322, 2.923406], [1.74351, 2.460497, 5.081246], [0.613411, 1.792056, 3.034987], [3.140595, 4.725267, 4.926679], [1.866031, 3.92061, 3.034987], [3.004603, 0.362366, 4.926679], [3.09646, 6.071429, 2.926226], [4.33206, 2.504559, 5.061806], [3.056662, 1.793979, 2.923406], [5.588176, 4.76834, 5.081246], [4.354379, 3.964377, 2.923406], [6.900095, 6.705206, 5.081246], [5.574338, 6.081256, 3.034987], [1.360016, -1.67808, 15.125622], [6.208655, 0.234396, 17.084554], [4.872494, 3.840754, 15.154453], [3.462231, 3.588631, 17.125857], [7.13821, 2.889501, 15.125622], [5.705808, 2.715818, 17.125857], [3.262353, -0.118109, 15.125622], [1.86086, -0.348937, 17.084355], [6.80326, 5.358055, 15.128453], [4.124181, -1.155546, 17.084554], [2.904666, 2.304491, 15.154453], [7.605744, 4.154584, 17.084554], [5.219021, 1.368434, 15.154453], [3.82814, 1.209231, 17.125857], [2.566208, 4.749874, 11.16051], [6.099473, 0.265952, 13.118014], [4.8606, 3.82973, 11.169712], [3.449538, 3.620863, 13.109039], [7.159484, 2.911173, 11.16051], [5.740069, 2.710694, 13.109039], [3.270486, -0.147369, 11.16051], [1.86086, -0.348937, 13.101627], [6.80326, 5.358055, 11.178784], [5.387045, 5.154488, 13.118014], [2.920159, 2.299703, 11.169712], [1.509662, 2.093239, 13.118014], [5.21542, 1.384245, 11.169712], [3.806574, 1.182121, 13.109039], [2.492228, 4.752534, 7.132352], [7.324784, 6.67835, 9.142804], [4.854934, 3.852644, 7.241352], [3.441973, 3.643885, 9.140993], [1.020778, 0.833791, 7.132352], [5.763788, 2.705735, 9.140993], [4.540772, 6.207597, 7.132352], [1.86086, -0.348937, 9.110076], [6.80326, 5.358055, 7.168713], [5.399088, 5.149561, 9.142804], [2.903147, 2.28334, 7.241352], [1.507907, 2.106133, 9.142804], [5.238098, 1.377695, 7.241352], [3.790419, 1.164059, 9.140993]]}, "relaxed_by_dft_angstrom": {"symbols": ["Co", "Co", "Co", "Co", "Co", "Co", "Co", "Co", "Co", "Co", "Co", "Co", "Co", "Co", "Co", "Co", "Co", "Co", "Co", "Co", "Co", "Co", "Co", "Co", "Co", "Co", "Co", "Co", "Co", "Co", "Co", "Co", "Co", "Co", "Co", "Co", "Hg", "Co", "Co", "Co", "Co", "Co", "Co", "Co", "Co", "Co", "Co", "Co", "Co", "Co", "Co", "Co", "Co", "Co", "Co", "Co", "Co", "Co", "Co", "Co", "Co", "Co", "Co", "Co", "Co", "Co", "Co", "Co", "Co", "Co", "Co", "Co", "Co", "Co", "Co", "Co", "Co", "Co", "Co", "Co", "Co", "Co", "Co", "Co"], "cell": [[6.178, 2.140122, 0.0], [1.2356, 6.420366, 0.0], [1.2356, -3.56687, 24.167073]], "positions": [[3.116057, 3.237212, 21.175768], [8.109443, 4.742876, 19.200347], [3.112307, -1.062883, 21.137365], [1.847908, -1.736705, 19.15844], [4.305565, 1.085144, 21.175768], [3.069178, 0.333731, 19.15844], [5.574557, 3.191322, 21.175768], [4.33206, 2.504559, 19.199234], [5.56766, -1.062311, 21.179451], [5.617407, 4.534457, 19.200347], [6.794841, 1.064374, 21.137365], [5.44733, 0.376467, 19.200347], [8.031432, 3.231943, 21.137365], [6.843493, 2.496286, 19.15844], [0.619584, 0.381768, 0.981087], [8.044497, 4.637225, 23.160332], [1.84969, 2.502171, 0.974802], [1.85637, -1.769531, 23.158888], [3.084289, 4.631101, 0.981087], [3.093376, 0.357472, 23.158888], [4.349906, 6.781053, 0.981087], [4.33206, 2.504559, 23.185663], [4.33206, 2.504559, 0.938274], [4.322784, -1.776838, 23.160332], [5.571177, 4.655549, 0.974802], [5.571299, 0.373048, 23.160332], [6.810913, 6.776324, 0.974802], [6.810834, 2.505371, 23.158888], [0.663584, 0.264511, 4.937213], [5.580406, 1.753176, 2.912936], [1.741644, 2.467624, 5.08105], [0.61868, 1.79375, 3.01994], [3.163837, 4.727834, 4.937213], [1.861929, 3.924326, 3.01994], [2.990759, 0.381211, 4.937213], [3.09646, 6.071429, 2.929217], [4.33206, 2.504559, 5.064616], [3.05717, 1.799152, 2.912936], [5.595281, 4.766393, 5.08105], [4.358604, 3.96135, 2.912936], [6.894855, 6.700027, 5.08105], [5.573171, 6.075846, 3.01994], [1.359642, -1.678799, 15.122838], [6.210374, 0.233293, 17.08648], [4.871526, 3.840542, 15.153159], [3.462843, 3.587958, 17.130092], [7.137774, 2.890185, 15.122838], [5.704919, 2.715624, 17.130092], [3.263164, -0.118073, 15.122838], [1.86086, -0.348937, 17.088437], [6.80326, 5.358055, 15.128524], [4.124277, -1.153506, 17.08648], [2.905332, 2.30376, 15.153159], [7.603929, 4.153647, 17.08648], [5.219321, 1.369377, 15.153159], [3.828417, 1.210096, 17.130092], [2.567255, 4.750129, 11.157754], [6.100584, 0.266099, 13.119937], [4.861978, 3.826194, 11.158626], [3.44985, 3.621064, 13.108976], [7.159183, 2.91014, 11.157754], [5.740086, 2.710323, 13.108976], [3.269742, -0.146591, 11.157754], [1.86086, -0.348937, 13.108498], [6.80326, 5.358055, 11.174599], [5.386362, 5.155376, 13.119937], [2.922532, 2.302665, 11.158626], [1.509234, 2.092203, 13.119937], [5.211669, 1.384819, 11.158626], [3.806243, 1.182291, 13.108976], [2.487258, 4.749504, 7.124796], [7.332902, 6.676788, 9.146546], [4.84258, 3.851786, 7.218158], [3.438758, 3.637458, 9.132665], [1.02064, 0.839611, 7.124796], [5.75983, 2.711732, 9.132665], [4.545882, 6.204808, 7.124796], [1.86086, -0.348937, 9.086925], [6.80326, 5.358055, 7.180276], [5.396383, 5.157372, 9.146546], [2.910067, 2.27307, 7.218158], [1.502495, 2.099884, 9.146546], [5.243532, 1.388823, 7.218158], [3.797592, 1.164488, 9.132665]]}}], "run_times": ["r²SCAN lattice constants in the DFT code (2 atoms): 114 s on 16 vCPUs (AMD EPYC).", "r²SCAN equation of state in the DFT code (2 atoms): 35 s on 16 vCPUs (AMD EPYC).", "vibrations with the learned potential PET-OMat (96 atoms): 72 s on 16 vCPUs (AMD EPYC).", "search for sites, and vibrations, with the learned potential PET-OMat, 4 runs (80 to 96 atoms): 73 to 272 s each on 16 vCPUs (AMD EPYC, Intel Xeon).", "r²SCAN relaxation, 13 runs (80 to 96 atoms): 153 to 2,447 s each on 60 vCPUs (AMD EPYC).", "search for the boundary's structure with the learned potential PET-OMat, 3 runs (80 to 96 atoms): 78 to 117 s each on 16 vCPUs (Intel Xeon).", "r²SCAN relaxation (84 atoms): 2,105 s on 16 vCPUs (Intel Xeon)."]}